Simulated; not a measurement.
{"material": "Ni₂B on Si(111)", "family": "metallic compounds on silicon and germanium", "design": {"semiconductor": "Si", "face": "(111)", "contact": "Ni2B"}, "name": "Ni₂B on Si(111)", "semiconductor": "Si", "semiconductor_face": "(111)", "contact": "Ni2B", "contact_structure": "relaxed from COD 1511265", "contact_space_group": "I4/mcm", "spin": "none, so any magnetic order is left out", "terminating_element": null, "segregated_element": null, "method": "Periodic cells of alternating semiconductor and contact, each with two interfaces and its own orientation of the contact, which takes the strain. The learned potential PET-MAD chose each cell's endings and arrangement. Our DFT code then relaxed all but the semiconductor's middle in r²SCAN (PAW, 480 eV). A barrier joins r²SCAN's Fermi level to the bulk's HSE06 band edges through the electrostatic potential in that middle, with spin–orbit coupling in the valence edge. It and the interface energy are means of the cell's two interfaces. The interface energy is against the bulk semiconductor and the strained contact, whose strain energy is the learned potential's, at the chemical potentials given, and against the pure element for any added atoms. A relaxation has settled once its forces are under 0.12 eV/Å and the next step promises under 0.03 eV, or once they are under 0.35 eV/Å and two steps have gained under 0.03 eV.", "check_against_measurements": {"summary": "This method failed its comparison with measurements on such contacts. Against published barriers of 12 compound contacts on Si and Ge, half of them sputtered nitrides and most with one reading, it was 0.30 eV off (root mean square). The difference between two contacts was 0.36 eV off, which is worse than the 0.26 eV of predicting none, and had the right sign in only 7 of 18 pairs that differ by 0.2 eV or more. Three of the nitrides, including the worst miss, had an amorphous layer at the interface, which the calculation lacks, but it fails without them too. SiGe and interface energies are unchecked. So these values are this method's, and aren't known to be a real contact's.", "properties": {}}, "notes": ["every interface is clean and at 0 K; the search lets the outer 3 to 4 Å of each crystal mix, which for a reactive metal can take up most or all of the contact, as that may be only 11 Å thick", "the search is short and can miss the lowest arrangement, and the barriers have no image lowering or band bending", "the k-mesh is shifted to leave out the zone's centre, so states at a band's very edge aren't sampled; a negative barrier means that the Fermi level lies in the band, and its size is rough", "VASP supplied the band edges' small steps from the k-mesh to the true extrema, and the spin–orbit shift"], "caution": "Some of these results are doubtful; see the notes after them.", "electron_barrier_eV": 0.52, "hole_barrier_eV": 0.6, "hse06_band_gap_eV": 1.12, "interface_energy_J_per_m2": 0.41, "values_are": "means over the cells", "cells_without_a_result": 0, "barrier_standard_error_eV": 0.07, "barrier_standard_error_is": "from the 0.14 eV by which such a contact's cells usually scatter", "chemical_potentials_against_the_elements_eV": {"Si": 0.0, "Ni": -0.22, "B": -0.43}, "cells": [{"contact_face": "(100)", "contact_strains_percent": [4.6, 3.3], "area_angstrom2": 89.7, "formula": "B40Ni99Si107", "electron_barrier_eV": 0.45, "hole_barrier_eV": 0.67, "interface_energy_J_per_m2": 0.21, "rough_electron_barriers_at_the_semiconductors_upper_and_lower_faces_from_the_field_in_its_middle_eV": [0.66, 0.23], "depth_of_the_deepest_atom_whose_bonding_differs_from_the_bulks_angstrom": 4.0, "k_mesh": [4, 4, 1], "largest_force_eV_per_angstrom": 0.045, "relaxation_settled": true, "thickest_mixed_layer_angstrom": 3.1, "contact_atoms": 139, "contact_atoms_over_3.6_angstrom_from_the_semiconductors": 74, "structure_from_the_learned_potential": {"lattice_angstrom": [[-1.923, 9.993, 0.0], [-7.693, -6.662, 0.0], [-0.547, -4.573, 36.885]], "species": ["Ni", "Ni", "Ni", "Ni", "Ni", "Ni", "Ni", "Ni", "Ni", "Ni", "Ni", "Ni", "Ni", "Ni", "Ni", "Ni", "B", "B", "B", "B", "B", "B", "B", "B", "Ni", "Ni", "Ni", "Ni", "Ni", "Si", "Ni", "Si", "Ni", "Ni", "Ni", "Ni", "Ni", "Ni", "Ni", "Si", "Si", "Ni", "Si", "Si", "Si", "Si", "Si", "Si", "Si", "Ni", "Ni", "Ni", "Ni", "Si", "Si", "Si", "Si", "Si", "Si", "Si", "Si", "Si", "Si", "Si", "Si", "Si", "Si", "Si", "Si", "Si", "Si", "Si", "Si", "Si", "Si", "Si", "Si", "Si", "Si", "Si", "Si", "Si", "Si", "Si", "Si", "Si", "Si", "Si", "Si", "Si", "Si", "Si", "Si", "Si", "Si", "Si", "Si", "Si", "Si", "Si", "Si", "Si", "Si", "Si", "Si", "Si", "Si", "Si", "Si", "Si", "Si", "Si", "Si", "Si", "Si", "Si", "Si", "Si", "Si", "Si", "Si", "Si", "Si", "Si", "Si", "Si", "Si", "Si", "Si", "Si", "Si", "Si", "Si", "Si", "Si", "Si", "Si", "Ni", "Si", "Si", "Si", "Si", "Ni", "Si", "Si", "Si", "Si", "Si", "Si", "Si", "Ni", "Ni", "Ni", "Ni", "Ni", "Ni", "Ni", "Si", "Ni", "Ni", "Ni", "Ni", "Ni", "Ni", "Ni", "Ni", "B", "B", "B", "B", "B", "B", "B", "B", "Ni", "Ni", "Ni", "Ni", "Ni", "Ni", "Ni", "Ni", "Ni", "Ni", "Ni", "Ni", "Ni", "Ni", "Ni", "Ni", "B", "B", "B", "B", "B", "B", "B", "B", "Ni", "Ni", "Ni", "Ni", "Ni", "Ni", "Ni", "Ni", "Ni", "Ni", "Ni", "Ni", "Ni", "Ni", "Ni", "Ni", "B", "B", "B", "B", "B", "B", "B", "B", "Ni", "Ni", "Ni", "Ni", "Ni", "Ni", "Ni", "Ni", "Ni", "Ni", "Ni", "Ni", "Ni", "Ni", "Ni", "Ni", "B", "B", "B", "B", "B", "B", "B", "B"], "cartesian_positions_angstrom": [[-6.245, -3.617, -15.24], [-7.284, 1.433, -15.212], [-3.852, 7.338, -15.18], [-2.893, 2.297, -15.139], [-5.366, 3.652, -15.134], [-1.087, 4.532, -15.09], [-2.02, 9.428, -15.073], [-4.382, -1.281, -14.895], [-7.697, 4.027, -14.395], [-3.416, 4.91, -14.325], [-1.585, 6.968, -14.291], [-0.513, 1.854, -14.294], [-6.797, -0.847, -14.282], [-5.88, 6.258, -14.191], [-4.97, 1.177, -14.191], [-2.353, 0.03, -14.193], [-7.493, -2.918, -13.786], [-5.678, -2.41, -13.77], [-6.532, 2.479, -13.76], [-2.922, -1.86, -13.596], [-4.004, 3.158, -13.559], [-8.346, 2.023, -13.562], [-2.964, 8.468, -13.514], [-3.015, 1.688, -13.308], [-1.756, 3.38, -12.874], [-3.796, 6.665, -12.817], [-5.754, 3.998, -12.811], [-6.04, -4.103, -12.793], [-9.425, 3.475, -12.66], [-1.676, 5.584, -12.519], [-4.488, -1.899, -12.26], [-5.802, 0.068, -12.268], [-7.16, -1.91, -11.997], [-4.384, 1.982, -11.834], [-7.104, 2.052, -11.822], [-1.752, 7.801, -11.814], [-2.118, -1.245, -11.692], [-3.647, 4.499, -11.705], [-2.025, 1.155, -11.69], [-7.846, -4.309, -11.466], [-7.594, 4.254, -11.303], [-5.735, 5.795, -11.248], [-3.811, -0.041, -10.789], [-7.765, -0.01, -10.758], [-3.676, 6.661, -10.612], [-5.685, -3.113, -10.629], [-2.391, 3.11, -10.571], [-5.405, 3.515, -10.523], [-0.382, -0.209, -10.531], [-5.718, 1.123, -9.834], [-3.716, -2.175, -9.726], [-7.832, -2.693, -9.732], [-6.746, -4.985, -9.464], [-3.864, -0.027, -8.364], [-7.652, 0.045, -8.371], [-3.77, 6.665, -8.272], [-1.901, 3.314, -8.266], [-5.669, 3.303, -8.215], [-0.065, -0.017, -8.207], [-5.732, -3.277, -8.213], [-7.622, 4.392, -7.482], [-5.738, 1.078, -7.46], [-3.782, -2.223, -7.436], [-1.97, 1.1, -7.464], [-1.865, 7.775, -7.462], [-3.783, 4.457, -7.444], [-7.646, -2.13, -7.456], [-7.693, -2.221, -5.104], [-1.923, 7.773, -5.104], [-5.77, 1.11, -5.104], [-7.693, 4.442, -5.104], [-1.923, 1.11, -5.104], [-3.846, 4.442, -5.104], [-3.846, -2.221, -5.104], [-5.77, -1.11, -4.318], [-7.693, 2.221, -4.318], [-3.846, 2.221, -4.318], [-5.77, 5.552, -4.318], [-7.693, -4.442, -4.318], [-1.923, 5.552, -4.318], [-1.923, -1.11, -4.318], [-5.77, -1.11, -1.963], [-7.693, 2.221, -1.963], [-3.846, 2.221, -1.963], [-5.77, 5.552, -1.963], [-7.693, -4.442, -1.963], [-1.923, 5.552, -1.963], [-1.923, -1.11, -1.963], [-3.846, 0.0, -1.178], [-5.77, 3.331, -1.178], [-1.923, 3.331, -1.178], [-3.846, 6.662, -1.178], [-5.77, -3.331, -1.178], [-7.693, 0.0, -1.178], [-1.923, 9.993, -1.178], [-3.846, 0.0, 1.178], [-5.77, 3.331, 1.178], [-1.923, 3.331, 1.178], [-3.846, 6.662, 1.178], [-5.77, -3.331, 1.178], [-7.693, 0.0, 1.178], [-1.923, 9.993, 1.178], [-1.923, 1.11, 1.963], [-3.846, 4.442, 1.963], [-7.693, -2.221, 1.963], [-1.923, 7.773, 1.963], [-3.846, -2.221, 1.963], [-5.77, 1.11, 1.963], [-7.693, 4.442, 1.963], [-1.923, 1.11, 4.318], [-3.846, 4.442, 4.318], [-7.693, -2.221, 4.318], [-1.923, 7.773, 4.318], [-3.846, -2.221, 4.318], [-5.77, 1.11, 4.318], [-7.693, 4.442, 4.318], [-7.693, -4.442, 5.104], [-1.923, 5.552, 5.104], [-5.77, -1.11, 5.104], [-7.693, 2.221, 5.104], [-1.923, -1.11, 5.104], [-3.846, 2.221, 5.104], [-5.77, 5.552, 5.104], [-5.758, -1.06, 7.436], [-1.939, 5.6, 7.423], [-7.668, -4.433, 7.471], [-1.945, -1.119, 7.466], [-3.853, 2.183, 7.475], [-5.768, 5.572, 7.498], [-7.652, 2.139, 7.5], [-1.937, 3.371, 8.094], [-9.596, 3.288, 8.16], [-5.761, -3.252, 8.231], [-3.851, 6.67, 8.308], [-5.727, 3.345, 8.311], [-7.7, -0.112, 8.375], [-3.841, -0.017, 8.368], [-7.915, -1.205, 10.396], [-2.012, 3.721, 10.361], [-1.948, 9.808, 10.473], [-6.027, -2.655, 10.502], [-6.095, 2.692, 10.588], [-4.451, 4.218, 10.69], [-3.948, 6.551, 10.701], [-3.8, -0.341, 10.774], [-6.92, 0.62, 11.07], [-6.594, -4.849, 11.172], [-1.698, 6.895, 11.208], [-1.426, 1.632, 11.221], [-6.1, 5.758, 11.284], [-7.888, -3.075, 12.029], [-1.746, -0.374, 12.01], [-5.767, -1.039, 12.024], [-3.516, -2.178, 12.034], [-8.629, 2.076, 12.155], [-2.501, 4.892, 12.186], [-6.95, 3.922, 12.263], [-4.293, 2.642, 12.33], [-3.107, 7.393, 12.938], [-3.913, 0.314, 12.946], [-5.536, -3.373, 12.976], [-8.106, -0.617, 12.978], [-6.294, 1.647, 13.05], [-4.836, 4.961, 13.086], [-7.48, -5.717, 13.052], [-2.174, 2.478, 13.139], [-2.579, -1.211, 13.774], [-6.879, -2.027, 13.782], [-4.666, -1.586, 13.786], [-1.306, 4.282, 13.807], [-2.389, 9.151, 13.795], [-7.795, 2.98, 13.903], [-3.309, 3.934, 13.964], [-5.824, 3.412, 13.994], [-5.246, 6.952, 14.516], [-6.078, -0.211, 14.537], [-7.625, -3.835, 14.539], [-8.616, 1.152, 14.559], [-1.788, 0.604, 14.563], [-2.712, 5.725, 14.617], [-7.093, 4.87, 14.63], [-4.274, 2.043, 14.644], [-3.802, -0.492, 15.36], [-3.243, 8.116, 15.372], [-5.605, -2.69, 15.37], [-8.094, -1.339, 15.373], [-9.098, 3.63, 15.396], [-4.735, 4.49, 15.438], [-6.605, 2.284, 15.476], [-2.2, 3.15, 15.473], [-0.845, 1.71, 16.179], [-1.789, 6.741, 16.198], [-5.224, 0.874, 16.192], [-6.11, 5.919, 16.192], [-2.967, 1.317, 16.193], [-4.027, 6.319, 16.189], [-7.331, 0.462, 16.184], [-6.436, -4.527, 16.191], [-1.623, -0.119, 16.999], [-2.596, 4.925, 17.02], [-5.936, -0.942, 16.99], [-6.92, 4.089, 17.042], [-3.455, -2.252, 16.979], [-4.411, 2.705, 17.023], [-7.765, -3.108, 16.977], [-8.738, 1.878, 16.994], [-2.095, 2.407, 17.788], [-3.074, 7.401, 17.769], [-6.442, 1.586, 17.816], [-5.463, -3.431, 17.765], [-3.927, 0.239, 17.754], [-4.901, 5.244, 17.8], [-8.242, -0.61, 17.748], [-7.306, -5.612, 17.779], [-3.563, 3.805, 18.592], [-2.569, -1.19, 18.588], [-7.867, 2.978, 18.61], [-6.875, -2.028, 18.568], [-5.636, 3.424, 18.612], [-4.672, -1.592, 18.581], [-2.248, 9.221, 18.592], [-1.288, 4.228, 18.572], [-4.296, 1.981, 19.392], [-5.225, 6.998, 19.405], [-8.574, 1.128, 19.372], [-7.629, -3.863, 19.376], [-6.069, -0.193, 19.376], [-7.065, 4.81, 19.444], [-2.726, 5.609, 19.38], [-1.766, 0.624, 19.373], [-4.774, 4.574, 20.234], [-3.784, -0.479, 20.178], [-9.088, 3.689, 20.209], [-8.101, -1.319, 20.128], [-6.593, 2.38, 20.207], [-5.62, -2.674, 20.166], [-3.2, 8.172, 20.174], [-2.264, 3.155, 20.143], [-6.214, 5.921, 21.0], [-5.246, 0.942, 21.012], [-0.951, 1.711, 20.951], [-1.892, 6.671, 20.935], [-6.314, -4.473, 21.01], [-7.196, 0.522, 20.99], [-3.012, 1.337, 20.924], [-3.886, 6.342, 20.958]]}, "structure_relaxed_in_r2scan": {"lattice_angstrom": [[-1.923, 9.993, 0.0], [-7.693, -6.662, 0.0], [-0.553, -4.57, 36.864]], "species": ["Ni", "Ni", "Ni", "Ni", "Ni", "Ni", "Ni", "Ni", "Ni", "Ni", "Ni", "Ni", "Ni", "Ni", "Ni", "Ni", "B", "B", "B", "B", "B", "B", "B", "B", "Ni", "Ni", "Ni", "Ni", "Ni", "Si", "Ni", "Si", "Ni", "Ni", "Ni", "Ni", "Ni", "Ni", "Ni", "Si", "Si", "Ni", "Si", "Si", "Si", "Si", "Si", "Si", "Si", "Ni", "Ni", "Ni", "Ni", "Si", "Si", "Si", "Si", "Si", "Si", "Si", "Si", "Si", "Si", "Si", "Si", "Si", "Si", "Si", "Si", "Si", "Si", "Si", "Si", "Si", "Si", "Si", "Si", "Si", "Si", "Si", "Si", "Si", "Si", "Si", "Si", "Si", "Si", "Si", "Si", "Si", "Si", "Si", "Si", "Si", "Si", "Si", "Si", "Si", "Si", "Si", "Si", "Si", "Si", "Si", "Si", "Si", "Si", "Si", "Si", "Si", "Si", "Si", "Si", "Si", "Si", "Si", "Si", "Si", "Si", "Si", "Si", "Si", "Si", "Si", "Si", "Si", "Si", "Si", "Si", "Si", "Si", "Si", "Si", "Si", "Si", "Si", "Si", "Ni", "Si", "Si", "Si", "Si", "Ni", "Si", "Si", "Si", "Si", "Si", "Si", "Si", "Ni", "Ni", "Ni", "Ni", "Ni", "Ni", "Ni", "Si", "Ni", "Ni", "Ni", "Ni", "Ni", "Ni", "Ni", "Ni", "B", "B", "B", "B", "B", "B", "B", "B", "Ni", "Ni", "Ni", "Ni", "Ni", "Ni", "Ni", "Ni", "Ni", "Ni", "Ni", "Ni", "Ni", "Ni", "Ni", "Ni", "B", "B", "B", "B", "B", "B", "B", "B", "Ni", "Ni", "Ni", "Ni", "Ni", "Ni", "Ni", "Ni", "Ni", "Ni", "Ni", "Ni", "Ni", "Ni", "Ni", "Ni", "B", "B", "B", "B", "B", "B", "B", "B", "Ni", "Ni", "Ni", "Ni", "Ni", "Ni", "Ni", "Ni", "Ni", "Ni", "Ni", "Ni", "Ni", "Ni", "Ni", "Ni", "B", "B", "B", "B", "B", "B", "B", "B"], "cartesian_positions_angstrom": [[-6.236, -3.632, -15.225], [-7.289, 1.435, -15.176], [-3.865, 7.348, -15.175], [-2.885, 2.304, -15.103], [-5.368, 3.635, -15.131], [-1.086, 4.541, -15.054], [-2.012, 9.44, -15.059], [-4.372, -1.298, -14.874], [-7.704, 4.029, -14.365], [-3.425, 4.887, -14.319], [-1.611, 6.97, -14.276], [-0.502, 1.855, -14.283], [-6.788, -0.85, -14.275], [-5.858, 6.206, -14.194], [-4.961, 1.159, -14.175], [-2.341, 0.03, -14.18], [-7.477, -2.912, -13.772], [-5.671, -2.414, -13.785], [-6.513, 2.484, -13.759], [-2.922, -1.858, -13.589], [-4.034, 3.141, -13.546], [-8.372, 2.05, -13.56], [-2.956, 8.463, -13.529], [-3.027, 1.673, -13.282], [-1.758, 3.377, -12.873], [-3.784, 6.667, -12.83], [-5.754, 4.012, -12.813], [-6.014, -4.089, -12.772], [-9.441, 3.512, -12.636], [-1.678, 5.581, -12.507], [-4.504, -1.884, -12.255], [-5.807, 0.069, -12.246], [-7.161, -1.921, -11.996], [-4.38, 1.991, -11.808], [-7.045, 2.068, -11.823], [-1.745, 7.82, -11.811], [-2.139, -1.246, -11.709], [-3.642, 4.511, -11.698], [-2.019, 1.157, -11.675], [-7.833, -4.295, -11.465], [-7.61, 4.243, -11.291], [-5.713, 5.822, -11.285], [-3.816, -0.047, -10.795], [-7.766, 0.01, -10.782], [-3.634, 6.677, -10.626], [-5.655, -3.106, -10.627], [-2.361, 3.135, -10.578], [-5.422, 3.552, -10.52], [-0.419, -0.241, -10.533], [-5.685, 1.15, -9.758], [-3.675, -2.169, -9.693], [-7.777, -2.675, -9.684], [-6.78, -4.995, -9.456], [-3.879, -0.036, -8.372], [-7.652, 0.035, -8.391], [-3.784, 6.654, -8.289], [-1.907, 3.297, -8.272], [-5.681, 3.3, -8.217], [-0.068, -0.035, -8.214], [-5.749, -3.294, -8.221], [-7.631, 4.387, -7.481], [-5.74, 1.064, -7.442], [-3.81, -2.224, -7.432], [-1.983, 1.079, -7.47], [-1.867, 7.749, -7.471], [-3.789, 4.45, -7.448], [-7.652, -2.131, -7.45], [-7.693, -2.221, -5.104], [-1.923, 7.773, -5.104], [-5.77, 1.11, -5.104], [-7.693, 4.442, -5.104], [-1.923, 1.11, -5.104], [-3.846, 4.442, -5.104], [-3.846, -2.221, -5.104], [-5.77, -1.11, -4.318], [-7.693, 2.221, -4.318], [-3.846, 2.221, -4.318], [-5.77, 5.552, -4.318], [-7.693, -4.442, -4.318], [-1.923, 5.552, -4.318], [-1.923, -1.11, -4.318], [-5.77, -1.11, -1.963], [-7.693, 2.221, -1.963], [-3.846, 2.221, -1.963], [-5.77, 5.552, -1.963], [-7.693, -4.442, -1.963], [-1.923, 5.552, -1.963], [-1.923, -1.11, -1.963], [-3.846, 0.0, -1.178], [-5.77, 3.331, -1.178], [-1.923, 3.331, -1.178], [-3.846, 6.662, -1.178], [-5.77, -3.331, -1.178], [-7.693, 0.0, -1.178], [-1.923, 9.993, -1.178], [-3.846, 0.0, 1.178], [-5.77, 3.331, 1.178], [-1.923, 3.331, 1.178], [-3.846, 6.662, 1.178], [-5.77, -3.331, 1.178], [-7.693, 0.0, 1.178], [-1.923, 9.993, 1.178], [-1.923, 1.11, 1.963], [-3.846, 4.442, 1.963], [-7.693, -2.221, 1.963], [-1.923, 7.773, 1.963], [-3.846, -2.221, 1.963], [-5.77, 1.11, 1.963], [-7.693, 4.442, 1.963], [-1.923, 1.11, 4.318], [-3.846, 4.442, 4.318], [-7.693, -2.221, 4.318], [-1.923, 7.773, 4.318], [-3.846, -2.221, 4.318], [-5.77, 1.11, 4.318], [-7.693, 4.442, 4.318], [-7.693, -4.442, 5.104], [-1.923, 5.552, 5.104], [-5.77, -1.11, 5.104], [-7.693, 2.221, 5.104], [-1.923, -1.11, 5.104], [-3.846, 2.221, 5.104], [-5.77, 5.552, 5.104], [-5.748, -1.074, 7.44], [-1.928, 5.589, 7.413], [-7.656, -4.437, 7.476], [-1.943, -1.128, 7.467], [-3.848, 2.183, 7.478], [-5.75, 5.56, 7.494], [-7.655, 2.122, 7.491], [-1.925, 3.364, 8.1], [-9.59, 3.279, 8.152], [-5.736, -3.262, 8.24], [-3.832, 6.662, 8.309], [-5.74, 3.327, 8.277], [-7.696, -0.133, 8.365], [-3.833, -0.018, 8.377], [-7.884, -1.211, 10.401], [-2.013, 3.73, 10.374], [-1.941, 9.798, 10.469], [-6.0, -2.658, 10.529], [-6.09, 2.71, 10.566], [-4.418, 4.219, 10.699], [-3.939, 6.537, 10.709], [-3.776, -0.359, 10.779], [-6.927, 0.643, 11.098], [-6.585, -4.862, 11.187], [-1.68, 6.882, 11.202], [-1.38, 1.648, 11.237], [-6.099, 5.734, 11.265], [-7.878, -3.059, 12.045], [-1.736, -0.366, 12.011], [-5.767, -1.035, 12.035], [-3.517, -2.206, 12.026], [-8.658, 2.069, 12.176], [-2.48, 4.902, 12.207], [-6.941, 3.921, 12.272], [-4.311, 2.664, 12.343], [-3.118, 7.38, 12.926], [-3.921, 0.317, 12.935], [-5.534, -3.391, 12.956], [-8.082, -0.585, 12.958], [-6.291, 1.648, 13.053], [-4.826, 5.001, 13.071], [-7.48, -5.702, 13.063], [-2.182, 2.468, 13.132], [-2.586, -1.216, 13.773], [-6.859, -2.016, 13.789], [-4.662, -1.597, 13.798], [-1.302, 4.292, 13.822], [-2.384, 9.153, 13.811], [-7.805, 2.977, 13.908], [-3.321, 3.935, 13.969], [-5.797, 3.428, 13.994], [-5.246, 6.941, 14.521], [-6.074, -0.199, 14.551], [-7.615, -3.836, 14.545], [-8.612, 1.144, 14.576], [-1.797, 0.612, 14.56], [-2.709, 5.731, 14.627], [-7.096, 4.875, 14.646], [-4.256, 2.033, 14.65], [-3.798, -0.502, 15.352], [-3.248, 8.138, 15.359], [-5.612, -2.67, 15.368], [-8.086, -1.346, 15.362], [-9.102, 3.624, 15.403], [-4.733, 4.491, 15.428], [-6.601, 2.299, 15.465], [-2.187, 3.157, 15.46], [-0.832, 1.717, 16.186], [-1.794, 6.747, 16.199], [-5.206, 0.885, 16.195], [-6.13, 5.922, 16.193], [-2.981, 1.317, 16.2], [-4.011, 6.328, 16.189], [-7.336, 0.469, 16.179], [-6.422, -4.516, 16.199], [-1.62, -0.125, 16.995], [-2.591, 4.909, 17.021], [-5.929, -0.945, 16.999], [-6.921, 4.068, 17.044], [-3.465, -2.243, 16.976], [-4.414, 2.739, 17.026], [-7.771, -3.09, 16.982], [-8.739, 1.894, 17.004], [-2.091, 2.394, 17.782], [-3.076, 7.4, 17.762], [-6.434, 1.57, 17.803], [-5.465, -3.445, 17.773], [-3.927, 0.254, 17.751], [-4.907, 5.253, 17.789], [-8.247, -0.598, 17.743], [-7.311, -5.601, 17.785], [-3.538, 3.817, 18.588], [-2.56, -1.183, 18.584], [-7.85, 2.982, 18.607], [-6.862, -2.026, 18.573], [-5.649, 3.424, 18.605], [-4.678, -1.594, 18.577], [-2.272, 9.226, 18.585], [-1.302, 4.231, 18.569], [-4.289, 1.988, 19.382], [-5.218, 6.992, 19.398], [-8.579, 1.13, 19.371], [-7.621, -3.869, 19.377], [-6.08, -0.178, 19.373], [-7.069, 4.823, 19.446], [-2.733, 5.641, 19.372], [-1.772, 0.645, 19.373], [-4.764, 4.559, 20.215], [-3.785, -0.491, 20.161], [-9.086, 3.663, 20.202], [-8.1, -1.336, 20.13], [-6.593, 2.389, 20.205], [-5.615, -2.668, 20.168], [-3.213, 8.196, 20.18], [-2.261, 3.172, 20.14], [-6.199, 5.922, 20.988], [-5.221, 0.942, 20.985], [-0.949, 1.718, 20.944], [-1.893, 6.679, 20.921], [-6.33, -4.477, 20.994], [-7.202, 0.519, 20.971], [-3.014, 1.351, 20.924], [-3.901, 6.347, 20.948]]}}, {"contact_face": "(101)", "contact_strains_percent": [4.1, 2.8], "area_angstrom2": 102.5, "formula": "B42Ni97Si136", "electron_barrier_eV": 0.52, "hole_barrier_eV": 0.6, "interface_energy_J_per_m2": 0.36, "rough_electron_barriers_at_the_semiconductors_upper_and_lower_faces_from_the_field_in_its_middle_eV": [0.46, 0.58], "k_mesh": [4, 2, 1], "largest_force_eV_per_angstrom": 0.078, "relaxation_settled": true, "thickest_mixed_layer_angstrom": 1.8, "contact_atoms": 139, "contact_atoms_over_3.6_angstrom_from_the_semiconductors": 72, "structure_from_the_learned_potential": {"lattice_angstrom": [[0.0, 6.662, 0.0], [-15.386, 0.0, 0.0], [-5.48, -0.819, 38.483]], "species": ["Ni", "Ni", "Ni", "Ni", "Ni", "Ni", "Ni", "Ni", "Ni", "Ni", "Ni", "Ni", "B", "B", "B", "B", "B", "B", "Ni", "Ni", "Ni", "Ni", "Ni", "Ni", "B", "B", "B", "B", "B", "Ni", "Ni", "Ni", "Ni", "Ni", "Ni", "Ni", "Ni", "Ni", "Ni", "Ni", "Ni", "Si", "Si", "Si", "Si", "Si", "Si", "Si", "Si", "Ni", "Si", "Si", "Si", "Si", "Si", "Si", "Si", "Si", "Si", "Si", "Si", "Si", "Si", "Si", "Si", "Si", "Si", "Si", "Si", "Si", "Si", "Si", "Si", "Si", "Si", "Si", "Si", "Si", "Si", "Si", "Si", "Si", "Si", "Si", "Si", "Si", "Si", "Si", "Si", "Si", "Si", "Si", "Si", "Si", "Si", "Si", "Si", "Si", "Si", "Si", "Si", "Si", "Si", "Si", "Si", "Si", "Si", "Si", "Si", "Si", "Si", "Si", "Si", "Si", "Si", "Si", "Si", "Si", "Si", "Si", "Si", "Si", "Si", "Si", "Si", "Si", "Si", "Si", "Si", "Si", "Si", "Si", "Si", "Si", "Si", "Si", "Si", "Si", "Si", "Si", "Si", "Si", "Si", "Si", "Si", "Si", "Si", "Si", "Si", "Si", "Si", "Si", "Si", "Si", "Si", "Si", "Si", "Si", "Si", "Si", "Si", "Si", "Si", "Si", "Si", "Si", "Si", "Si", "Si", "Si", "Ni", "Ni", "Ni", "Ni", "Si", "Si", "Ni", "Si", "Si", "Si", "Si", "Ni", "Ni", "Si", "Ni", "Ni", "Ni", "B", "Ni", "Ni", "Si", "Ni", "Ni", "Ni", "Ni", "Ni", "Ni", "B", "B", "B", "Ni", "Ni", "B", "B", "B", "Ni", "Ni", "Ni", "Ni", "Ni", "Ni", "Ni", "Ni", "Ni", "Ni", "B", "B", "B", "B", "B", "B", "Ni", "Ni", "Ni", "Ni", "Ni", "Ni", "Ni", "Ni", "Ni", "Ni", "Ni", "Ni", "B", "B", "B", "B", "B", "B", "Ni", "Ni", "Ni", "Ni", "Ni", "Ni", "Ni", "Ni", "Ni", "Ni", "Ni", "Ni", "B", "B", "B", "B", "B", "B", "Ni", "Ni", "Ni", "Ni", "Ni", "Ni", "Ni", "Ni", "Ni", "Ni", "Ni", "Ni", "B", "B", "B", "B", "B", "B"], "cartesian_positions_angstrom": [[-12.362, 4.087, -17.801], [-9.802, 0.77, -17.812], [-14.939, 0.76, -17.743], [-7.235, 4.131, -17.766], [-2.11, 4.113, -17.68], [-4.734, 0.788, -17.724], [-4.005, 2.919, -16.856], [-8.989, 2.816, -16.857], [-11.52, 6.118, -16.845], [-14.069, 2.789, -16.777], [-1.288, 6.158, -16.686], [-6.437, 6.129, -16.714], [-3.031, 0.83, -16.523], [-8.132, 0.889, -16.505], [-10.669, 4.214, -16.521], [-13.226, 0.869, -16.496], [-5.581, 4.239, -16.452], [-0.397, 4.176, -16.442], [-11.478, 2.21, -16.28], [-13.999, 5.506, -16.235], [-8.937, 5.556, -16.244], [-1.149, 2.167, -16.199], [-6.431, 2.24, -16.203], [-3.833, 5.584, -16.056], [-3.062, 2.236, -15.363], [-0.342, 5.458, -15.066], [-8.229, 2.258, -15.085], [-10.725, 5.549, -15.079], [-13.226, 2.192, -15.027], [-12.303, 4.164, -14.997], [-9.811, 0.88, -14.999], [-1.979, 3.992, -14.866], [-14.804, 0.786, -14.944], [-7.221, 4.247, -14.921], [-4.782, 0.968, -14.713], [-9.812, 3.61, -14.739], [-12.306, 0.265, -14.734], [-2.237, 0.498, -14.635], [-14.833, 3.564, -14.636], [-7.368, 0.353, -14.646], [-4.681, 3.616, -14.595], [-11.416, 2.233, -13.86], [-13.842, 5.526, -13.817], [-8.992, 5.608, -13.827], [-6.548, 2.326, -13.744], [-5.714, 5.636, -13.746], [-0.843, 2.07, -13.657], [-3.249, 5.394, -13.66], [-3.342, 2.176, -13.329], [-0.736, 5.81, -13.2], [-9.529, 5.58, -11.501], [-7.497, 2.246, -11.497], [-11.491, 2.237, -11.496], [-13.508, 5.552, -11.481], [-0.069, 2.256, -11.419], [-2.131, 5.469, -11.406], [-5.782, 5.594, -11.358], [-3.783, 2.227, -11.076], [-0.086, 6.651, -10.771], [-9.513, 3.336, -10.755], [-11.519, 6.657, -10.741], [-13.457, 3.323, -10.709], [-7.678, 0.06, -10.609], [-5.726, 3.398, -10.519], [-3.9, 6.653, -10.462], [-1.88, 3.355, -10.426], [-0.027, 6.64, -8.339], [-9.586, 3.331, -8.346], [-11.529, 6.648, -8.338], [-13.446, 3.312, -8.316], [-7.704, 0.024, -8.254], [-5.767, 3.356, -8.187], [-3.856, 6.663, -8.146], [-1.889, 3.347, -8.119], [-13.466, 1.084, -7.518], [-11.52, 4.43, -7.508], [-9.632, 1.126, -7.485], [-7.708, 4.459, -7.463], [-15.334, 4.452, -7.456], [-1.904, 1.098, -7.444], [-5.79, 1.125, -7.438], [-3.838, 4.442, -7.415], [-5.77, 1.11, -5.104], [-7.693, 4.442, -5.104], [-1.923, 1.11, -5.104], [-3.846, 4.442, -5.104], [-13.462, 1.11, -5.104], [0.0, 4.442, -5.104], [-9.616, 1.11, -5.104], [-11.539, 4.442, -5.104], [-3.846, 2.221, -4.318], [-5.77, 5.552, -4.318], [0.0, 2.221, -4.318], [-1.923, 5.552, -4.318], [-11.539, 2.221, -4.318], [-13.462, 5.552, -4.318], [-7.693, 2.221, -4.318], [-9.616, 5.552, -4.318], [-3.846, 2.221, -1.963], [-5.77, 5.552, -1.963], [0.0, 2.221, -1.963], [-1.923, 5.552, -1.963], [-11.539, 2.221, -1.963], [-13.462, 5.552, -1.963], [-7.693, 2.221, -1.963], [-9.616, 5.552, -1.963], [-1.923, 3.331, -1.178], [-3.846, 0.0, -1.178], [-13.462, 3.331, -1.178], [0.0, 6.662, -1.178], [-9.616, 3.331, -1.178], [-11.539, 6.662, -1.178], [-5.77, 3.331, -1.178], [-7.693, 6.662, -1.178], [-1.923, 3.331, 1.178], [-3.846, 6.662, 1.178], [-13.462, 3.331, 1.178], [0.0, 6.662, 1.178], [-9.616, 3.331, 1.178], [-11.539, 6.662, 1.178], [-5.77, 3.331, 1.178], [-7.693, 6.662, 1.178], [0.0, 4.442, 1.963], [-1.923, 1.11, 1.963], [-11.539, 4.442, 1.963], [-13.462, 1.11, 1.963], [-7.693, 4.442, 1.963], [-9.616, 1.11, 1.963], [-3.846, 4.442, 1.963], [-5.77, 1.11, 1.963], [0.0, 4.442, 4.318], [-1.923, 1.11, 4.318], [-11.539, 4.442, 4.318], [-13.462, 1.11, 4.318], [-7.693, 4.442, 4.318], [-9.616, 1.11, 4.318], [-3.846, 4.442, 4.318], [-5.77, 1.11, 4.318], [-13.462, 5.552, 5.104], [0.0, 2.221, 5.104], [-9.616, 5.552, 5.104], [-11.539, 2.221, 5.104], [-5.77, 5.552, 5.104], [-7.693, 2.221, 5.104], [-1.923, 5.552, 5.104], [-3.846, 2.221, 5.104], [-3.842, 2.24, 7.356], [-5.783, 5.555, 7.421], [-1.964, 5.582, 7.478], [-7.687, 2.214, 7.478], [-9.652, 5.53, 7.496], [-11.502, 2.218, 7.501], [-15.349, 2.227, 7.506], [-13.502, 5.504, 7.527], [-5.739, 3.338, 8.158], [-1.943, 3.336, 8.175], [-7.701, 6.629, 8.191], [-3.904, 0.064, 8.191], [-0.049, 0.005, 8.283], [-11.599, 6.646, 8.291], [-9.563, 3.341, 8.357], [-13.411, 3.274, 8.409], [-2.724, 3.084, 10.347], [-4.164, 0.882, 10.366], [-5.174, 3.184, 10.422], [-7.325, 6.424, 10.474], [-11.998, 0.385, 10.577], [-0.325, 0.025, 10.638], [-9.169, 3.433, 10.742], [-13.016, 2.61, 10.72], [-6.017, 1.28, 11.541], [-10.842, 2.086, 11.454], [-8.416, 1.411, 11.58], [-5.792, 5.024, 11.612], [-2.137, 1.183, 11.663], [-0.122, 4.654, 11.652], [-8.34, 5.194, 12.04], [-14.047, 0.747, 12.096], [-3.531, 4.649, 12.241], [-10.053, 6.714, 12.241], [-7.043, 3.21, 12.31], [-1.712, 3.311, 12.359], [-4.07, 0.133, 12.468], [-11.744, 3.847, 12.468], [-12.226, 6.097, 12.606], [-14.367, 2.971, 12.63], [-1.752, 5.982, 12.824], [-13.738, 4.884, 12.869], [-4.584, 2.781, 12.938], [-9.414, 3.098, 13.048], [-6.572, 6.407, 13.223], [-12.635, 1.627, 13.865], [-10.236, 5.136, 13.93], [-2.471, 1.53, 13.931], [-7.546, 1.62, 13.991], [-15.377, 4.834, 13.974], [-5.031, 4.95, 14.051], [-0.827, 2.858, 14.216], [-13.616, 6.234, 14.191], [-8.519, 6.295, 14.269], [-15.211, 0.916, 14.196], [-7.515, 4.325, 14.337], [-3.3, 6.275, 14.343], [-10.987, 2.999, 14.352], [-5.895, 2.978, 14.419], [-10.079, 1.04, 14.376], [-12.693, 4.253, 14.482], [-2.468, 4.249, 14.498], [-5.022, 0.97, 14.55], [-14.498, 2.919, 15.411], [-11.883, 6.381, 15.43], [-1.567, 6.313, 15.462], [-4.178, 2.985, 15.542], [-9.305, 3.08, 15.532], [-6.812, 6.324, 15.555], [-8.487, 1.045, 15.772], [-5.919, 4.342, 15.832], [-13.595, 0.975, 15.62], [-11.004, 4.408, 15.804], [-3.325, 0.991, 15.778], [-0.801, 4.308, 15.788], [-9.333, 5.74, 16.069], [-6.8, 2.399, 16.125], [-14.452, 5.702, 15.997], [-11.93, 2.376, 16.04], [-4.192, 5.71, 16.117], [-1.653, 2.33, 16.028], [-7.617, 4.439, 17.115], [-5.056, 1.072, 17.103], [-12.719, 4.431, 17.048], [-10.172, 1.113, 17.058], [-2.473, 4.372, 17.055], [-15.273, 1.055, 16.997], [-11.05, 5.8, 17.305], [-8.506, 2.47, 17.364], [-0.765, 5.752, 17.298], [-13.627, 2.433, 17.27], [-5.924, 5.76, 17.377], [-3.352, 2.407, 17.344], [-10.167, 3.835, 17.637], [-7.617, 0.497, 17.635], [-15.266, 3.773, 17.548], [-12.734, 0.473, 17.541], [-5.044, 3.79, 17.633], [-2.461, 0.432, 17.575], [-9.346, 5.86, 18.658], [-6.803, 2.522, 18.673], [-14.446, 5.806, 18.583], [-11.934, 2.508, 18.592], [-4.211, 5.823, 18.639], [-1.63, 2.469, 18.582], [-11.04, 0.535, 18.876], [-8.464, 3.896, 18.968], [-0.75, 0.505, 18.837], [-13.57, 3.869, 18.879], [-5.906, 0.532, 18.922], [-3.328, 3.848, 18.889], [-11.891, 5.24, 19.144], [-9.376, 1.926, 19.165], [-1.624, 5.203, 19.112], [-14.463, 1.88, 19.091], [-6.791, 5.231, 19.214], [-4.203, 1.882, 19.168], [-10.15, 4.007, 20.242], [-7.619, 0.615, 20.198], [-15.268, 3.911, 20.138], [-12.741, 0.593, 20.16], [-5.042, 3.903, 20.196], [-2.462, 0.556, 20.146], [-13.562, 5.294, 20.446], [-11.115, 1.92, 20.392], [-3.328, 5.252, 20.407], [-0.772, 1.927, 20.376], [-8.5, 5.314, 20.552], [-5.9, 1.94, 20.46]]}, "structure_relaxed_in_r2scan": {"lattice_angstrom": [[0.0, 6.662, 0.0], [-15.386, 0.0, 0.0], [-5.486, -0.841, 38.46]], "species": ["Ni", "Ni", "Ni", "Ni", "Ni", "Ni", "Ni", "Ni", "Ni", "Ni", "Ni", "Ni", "B", "B", "B", "B", "B", "B", "Ni", "Ni", "Ni", "Ni", "Ni", "Ni", "B", "B", "B", "B", "B", "Ni", "Ni", "Ni", "Ni", "Ni", "Ni", "Ni", "Ni", "Ni", "Ni", "Ni", "Ni", "Si", "Si", "Si", "Si", "Si", "Si", "Si", "Si", "Ni", "Si", "Si", "Si", "Si", "Si", "Si", "Si", "Si", "Si", "Si", "Si", "Si", "Si", "Si", "Si", "Si", "Si", "Si", "Si", "Si", "Si", "Si", "Si", "Si", "Si", "Si", "Si", "Si", "Si", "Si", "Si", "Si", "Si", "Si", "Si", "Si", "Si", "Si", "Si", "Si", "Si", "Si", "Si", "Si", "Si", "Si", "Si", "Si", "Si", "Si", "Si", "Si", "Si", "Si", "Si", "Si", "Si", "Si", "Si", "Si", "Si", "Si", "Si", "Si", "Si", "Si", "Si", "Si", "Si", "Si", "Si", "Si", "Si", "Si", "Si", "Si", "Si", "Si", "Si", "Si", "Si", "Si", "Si", "Si", "Si", "Si", "Si", "Si", "Si", "Si", "Si", "Si", "Si", "Si", "Si", "Si", "Si", "Si", "Si", "Si", "Si", "Si", "Si", "Si", "Si", "Si", "Si", "Si", "Si", "Si", "Si", "Si", "Si", "Si", "Si", "Si", "Si", "Si", "Si", "Si", "Ni", "Ni", "Ni", "Ni", "Si", "Si", "Ni", "Si", "Si", "Si", "Si", "Ni", "Ni", "Si", "Ni", "Ni", "Ni", "B", "Ni", "Ni", "Si", "Ni", "Ni", "Ni", "Ni", "Ni", "Ni", "B", "B", "B", "Ni", "Ni", "B", "B", "B", "Ni", "Ni", "Ni", "Ni", "Ni", "Ni", "Ni", "Ni", "Ni", "Ni", "B", "B", "B", "B", "B", "B", "Ni", "Ni", "Ni", "Ni", "Ni", "Ni", "Ni", "Ni", "Ni", "Ni", "Ni", "Ni", "B", "B", "B", "B", "B", "B", "Ni", "Ni", "Ni", "Ni", "Ni", "Ni", "Ni", "Ni", "Ni", "Ni", "Ni", "Ni", "B", "B", "B", "B", "B", "B", "Ni", "Ni", "Ni", "Ni", "Ni", "Ni", "Ni", "Ni", "Ni", "Ni", "Ni", "Ni", "B", "B", "B", "B", "B", "B"], "cartesian_positions_angstrom": [[-12.357, 4.1, -17.782], [-9.804, 0.788, -17.793], [-14.933, 0.761, -17.736], [-7.237, 4.147, -17.748], [-2.107, 4.123, -17.659], [-4.72, 0.8, -17.7], [-3.989, 2.93, -16.84], [-8.975, 2.831, -16.844], [-11.514, 6.134, -16.833], [-14.056, 2.794, -16.785], [-1.268, 6.159, -16.672], [-6.437, 6.15, -16.711], [-3.013, 0.835, -16.512], [-8.137, 0.888, -16.504], [-10.67, 4.209, -16.52], [-13.223, 0.861, -16.498], [-5.591, 4.244, -16.44], [-0.382, 4.172, -16.44], [-11.465, 2.211, -16.254], [-13.994, 5.506, -16.21], [-8.936, 5.563, -16.226], [-1.134, 2.171, -16.186], [-6.418, 2.233, -16.19], [-3.832, 5.581, -16.051], [-3.065, 2.23, -15.351], [-0.34, 5.444, -15.049], [-8.227, 2.251, -15.086], [-10.725, 5.548, -15.084], [-13.224, 2.192, -15.034], [-12.288, 4.171, -14.973], [-9.796, 0.881, -14.961], [-1.985, 3.984, -14.836], [-14.811, 0.808, -14.945], [-7.231, 4.242, -14.9], [-4.77, 0.964, -14.687], [-9.808, 3.607, -14.731], [-12.31, 0.266, -14.727], [-2.197, 0.506, -14.628], [-14.81, 3.552, -14.648], [-7.364, 0.348, -14.637], [-4.685, 3.609, -14.57], [-11.422, 2.228, -13.842], [-13.856, 5.523, -13.804], [-8.993, 5.596, -13.814], [-6.547, 2.325, -13.739], [-5.723, 5.623, -13.741], [-0.829, 2.087, -13.628], [-3.256, 5.413, -13.67], [-3.315, 2.193, -13.316], [-0.752, 5.823, -13.181], [-9.54, 5.573, -11.5], [-7.511, 2.232, -11.504], [-11.508, 2.238, -11.488], [-13.507, 5.563, -11.469], [-0.08, 2.255, -11.384], [-2.151, 5.466, -11.407], [-5.787, 5.585, -11.36], [-3.801, 2.232, -11.073], [-0.09, 6.652, -10.756], [-9.519, 3.327, -10.758], [-11.521, 6.658, -10.737], [-13.466, 3.33, -10.702], [-7.682, 0.044, -10.605], [-5.748, 3.389, -10.513], [-3.912, 6.651, -10.462], [-1.896, 3.353, -10.418], [-0.033, 6.638, -8.332], [-9.588, 3.321, -8.345], [-11.535, 6.646, -8.336], [-13.452, 3.316, -8.314], [-7.708, 0.02, -8.248], [-5.77, 3.353, -8.182], [-3.863, 6.666, -8.143], [-1.897, 3.352, -8.111], [-13.472, 1.086, -7.521], [-11.52, 4.426, -7.512], [-9.636, 1.118, -7.484], [-7.71, 4.454, -7.464], [-15.34, 4.45, -7.453], [-1.911, 1.097, -7.446], [-5.795, 1.121, -7.437], [-3.846, 4.442, -7.414], [-5.77, 1.11, -5.104], [-7.693, 4.442, -5.104], [-1.923, 1.11, -5.104], [-3.846, 4.442, -5.104], [-13.462, 1.11, -5.104], [0.0, 4.442, -5.104], [-9.616, 1.11, -5.104], [-11.539, 4.442, -5.104], [-3.846, 2.221, -4.318], [-5.77, 5.552, -4.318], [0.0, 2.221, -4.318], [-1.923, 5.552, -4.318], [-11.539, 2.221, -4.318], [-13.462, 5.552, -4.318], [-7.693, 2.221, -4.318], [-9.616, 5.552, -4.318], [-3.846, 2.221, -1.963], [-5.77, 5.552, -1.963], [0.0, 2.221, -1.963], [-1.923, 5.552, -1.963], [-11.539, 2.221, -1.963], [-13.462, 5.552, -1.963], [-7.693, 2.221, -1.963], [-9.616, 5.552, -1.963], [-1.923, 3.331, -1.178], [-3.846, 0.0, -1.178], [-13.462, 3.331, -1.178], [0.0, 6.662, -1.178], [-9.616, 3.331, -1.178], [-11.539, 6.662, -1.178], [-5.77, 3.331, -1.178], [-7.693, 6.662, -1.178], [-1.923, 3.331, 1.178], [-3.846, 6.662, 1.178], [-13.462, 3.331, 1.178], [0.0, 6.662, 1.178], [-9.616, 3.331, 1.178], [-11.539, 6.662, 1.178], [-5.77, 3.331, 1.178], [-7.693, 6.662, 1.178], [0.0, 4.442, 1.963], [-1.923, 1.11, 1.963], [-11.539, 4.442, 1.963], [-13.462, 1.11, 1.963], [-7.693, 4.442, 1.963], [-9.616, 1.11, 1.963], [-3.846, 4.442, 1.963], [-5.77, 1.11, 1.963], [0.0, 4.442, 4.318], [-1.923, 1.11, 4.318], [-11.539, 4.442, 4.318], [-13.462, 1.11, 4.318], [-7.693, 4.442, 4.318], [-9.616, 1.11, 4.318], [-3.846, 4.442, 4.318], [-5.77, 1.11, 4.318], [-13.462, 5.552, 5.104], [0.0, 2.221, 5.104], [-9.616, 5.552, 5.104], [-11.539, 2.221, 5.104], [-5.77, 5.552, 5.104], [-7.693, 2.221, 5.104], [-1.923, 5.552, 5.104], [-3.846, 2.221, 5.104], [-3.842, 2.239, 7.359], [-5.771, 5.555, 7.426], [-1.945, 5.583, 7.482], [-7.682, 2.211, 7.479], [-9.639, 5.526, 7.487], [-11.501, 2.21, 7.492], [-15.35, 2.216, 7.496], [-13.483, 5.503, 7.516], [-5.736, 3.329, 8.165], [-1.938, 3.329, 8.172], [-7.689, 6.62, 8.196], [-3.885, 0.059, 8.204], [-0.02, -0.003, 8.284], [-11.579, 6.64, 8.282], [-9.566, 3.332, 8.349], [-13.415, 3.266, 8.377], [-2.707, 3.072, 10.355], [-4.137, 0.919, 10.376], [-5.171, 3.188, 10.44], [-7.316, 6.406, 10.48], [-11.954, 0.416, 10.572], [-0.288, 0.004, 10.642], [-9.17, 3.492, 10.718], [-13.025, 2.594, 10.674], [-6.014, 1.276, 11.547], [-10.854, 2.176, 11.394], [-8.422, 1.44, 11.482], [-5.808, 5.005, 11.639], [-2.112, 1.162, 11.684], [-0.156, 4.621, 11.642], [-8.362, 5.217, 12.052], [-14.025, 0.769, 12.113], [-3.533, 4.638, 12.317], [-10.03, 6.807, 12.305], [-7.104, 3.195, 12.281], [-1.723, 3.299, 12.374], [-4.078, 0.112, 12.461], [-11.756, 3.866, 12.496], [-12.191, 6.135, 12.614], [-14.296, 3.017, 12.556], [-1.755, 5.972, 12.852], [-13.7, 4.916, 12.888], [-4.607, 2.77, 12.917], [-9.441, 3.08, 13.038], [-6.584, 6.409, 13.243], [-12.659, 1.638, 13.886], [-10.256, 5.136, 13.945], [-2.485, 1.519, 13.931], [-7.569, 1.621, 13.971], [-15.36, 4.824, 13.947], [-5.05, 4.964, 14.06], [-0.84, 2.87, 14.256], [-13.614, 6.271, 14.199], [-8.547, 6.318, 14.282], [-15.231, 0.94, 14.176], [-7.521, 4.317, 14.298], [-3.312, 6.271, 14.354], [-10.99, 3.028, 14.386], [-5.9, 2.972, 14.416], [-10.118, 1.057, 14.409], [-12.715, 4.263, 14.509], [-2.472, 4.242, 14.512], [-5.048, 0.981, 14.538], [-14.48, 2.924, 15.415], [-11.886, 6.372, 15.446], [-1.569, 6.321, 15.463], [-4.183, 2.99, 15.544], [-9.292, 3.098, 15.532], [-6.82, 6.312, 15.56], [-8.494, 1.049, 15.787], [-5.916, 4.33, 15.844], [-13.604, 0.979, 15.65], [-10.998, 4.415, 15.832], [-3.333, 0.988, 15.779], [-0.787, 4.302, 15.778], [-9.327, 5.736, 16.081], [-6.797, 2.395, 16.113], [-14.459, 5.702, 15.997], [-11.922, 2.387, 16.054], [-4.196, 5.7, 16.12], [-1.661, 2.32, 16.041], [-7.619, 4.436, 17.104], [-5.058, 1.069, 17.082], [-12.731, 4.432, 17.054], [-10.183, 1.113, 17.053], [-2.467, 4.379, 17.045], [-15.274, 1.063, 16.988], [-11.049, 5.801, 17.319], [-8.509, 2.472, 17.364], [-0.77, 5.761, 17.297], [-13.621, 2.445, 17.284], [-5.926, 5.768, 17.388], [-3.36, 2.404, 17.342], [-10.163, 3.828, 17.646], [-7.618, 0.498, 17.635], [-15.276, 3.774, 17.545], [-12.735, 0.479, 17.551], [-5.043, 3.778, 17.639], [-2.466, 0.427, 17.577], [-9.351, 5.863, 18.66], [-6.812, 2.523, 18.671], [-14.452, 5.814, 18.579], [-11.928, 2.516, 18.6], [-4.208, 5.816, 18.63], [-1.638, 2.473, 18.585], [-11.038, 0.529, 18.882], [-8.464, 3.888, 18.954], [-0.75, 0.495, 18.824], [-13.578, 3.861, 18.871], [-5.906, 0.519, 18.908], [-3.326, 3.839, 18.881], [-11.89, 5.229, 19.145], [-9.375, 1.898, 19.161], [-1.633, 5.187, 19.108], [-14.472, 1.865, 19.089], [-6.793, 5.209, 19.21], [-4.214, 1.854, 19.157], [-10.148, 3.983, 20.234], [-7.608, 0.598, 20.198], [-15.271, 3.904, 20.129], [-12.743, 0.59, 20.151], [-5.033, 3.893, 20.188], [-2.451, 0.551, 20.14], [-13.572, 5.28, 20.43], [-11.117, 1.92, 20.397], [-3.331, 5.232, 20.401], [-0.774, 1.92, 20.378], [-8.501, 5.296, 20.543], [-5.902, 1.925, 20.445]]}}, {"contact_face": "(100)", "contact_strains_percent": [3.5, -4.6], "area_angstrom2": 102.5, "formula": "B50Ni124Si121", "electron_barrier_eV": 0.49, "hole_barrier_eV": 0.63, "interface_energy_J_per_m2": 0.54, "rough_electron_barriers_at_the_semiconductors_upper_and_lower_faces_from_the_field_in_its_middle_eV": [0.57, 0.41], "depth_of_the_deepest_atom_whose_bonding_differs_from_the_bulks_angstrom": 3.9, "k_mesh": [4, 2, 1], "largest_force_eV_per_angstrom": 0.094, "relaxation_settled": true, "thickest_mixed_layer_angstrom": 2.4, "contact_atoms": 174, "contact_atoms_over_3.6_angstrom_from_the_semiconductors": 108, "structure_from_the_learned_potential": {"lattice_angstrom": [[0.0, 6.662, 0.0], [-15.386, 0.0, 0.0], [-7.219, 2.344, 37.459]], "species": ["Ni", "Ni", "Ni", "Ni", "Ni", "Ni", "Ni", "Ni", "Ni", "Ni", "B", "B", "B", "B", "B", "B", "B", "B", "B", "B", "Ni", "Ni", "Ni", "Ni", "Ni", "Ni", "Ni", "Ni", "Ni", "Ni", "Ni", "Ni", "Ni", "Ni", "Ni", "Ni", "Ni", "Ni", "Ni", "Ni", "Si", "Si", "Si", "Si", "Si", "Si", "Si", "Si", "Si", "Si", "Si", "Si", "Si", "Ni", "Ni", "Si", "Si", "Si", "Si", "Si", "Si", "Si", "Si", "Si", "Si", "Si", "Si", "Si", "Si", "Si", "Si", "Si", "Si", "Si", "Si", "Si", "Si", "Si", "Si", "Si", "Si", "Si", "Si", "Si", "Si", "Si", "Si", "Si", "Si", "Si", "Si", "Si", "Si", "Si", "Si", "Si", "Si", "Si", "Si", "Si", "Si", "Si", "Si", "Si", "Si", "Si", "Si", "Si", "Si", "Si", "Si", "Si", "Si", "Si", "Si", "Si", "Si", "Si", "Si", "Si", "Si", "Si", "Si", "Si", "Si", "Si", "Si", "Si", "Si", "Si", "Si", "Si", "Si", "Si", "Si", "Si", "Si", "Si", "Si", "Si", "Si", "Si", "Si", "Si", "Si", "Si", "Si", "Si", "Si", "Si", "Si", "Ni", "Ni", "Si", "Si", "Si", "Si", "Ni", "Si", "Si", "Si", "Si", "Si", "Si", "Si", "Ni", "Ni", "Ni", "Ni", "Ni", "Ni", "Si", "Ni", "Ni", "Ni", "Ni", "Ni", "Ni", "Ni", "Ni", "Ni", "Ni", "Ni", "Ni", "Ni", "B", "B", "B", "B", "B", "B", "B", "B", "B", "B", "Ni", "Ni", "Ni", "Ni", "Ni", "Ni", "Ni", "Ni", "Ni", "Ni", "Ni", "Ni", "Ni", "Ni", "Ni", "Ni", "Ni", "Ni", "Ni", "Ni", "B", "B", "B", "B", "B", "B", "B", "B", "B", "B", "Ni", "Ni", "Ni", "Ni", "Ni", "Ni", "Ni", "Ni", "Ni", "Ni", "Ni", "Ni", "Ni", "Ni", "Ni", "Ni", "Ni", "Ni", "Ni", "Ni", "B", "B", "B", "B", "B", "B", "B", "B", "B", "B", "Ni", "Ni", "Ni", "Ni", "Ni", "Ni", "Ni", "Ni", "Ni", "Ni", "Ni", "Ni", "Ni", "Ni", "Ni", "Ni", "Ni", "Ni", "Ni", "Ni", "B", "B", "B", "B", "B", "B", "B", "B", "B", "B", "Ni", "Ni", "Ni", "Ni", "Ni", "Ni", "Ni", "Ni", "Ni", "Ni"], "cartesian_positions_angstrom": [[-7.825, 4.957, -14.775], [-1.665, 3.697, -14.769], [-10.874, 2.237, -14.73], [-4.777, 1.033, -14.782], [-7.282, 1.081, -14.761], [-10.343, 5.002, -14.726], [-4.238, 3.769, -14.752], [-13.41, 2.272, -14.701], [-1.127, 6.356, -14.7], [-13.946, 6.319, -14.631], [-15.226, 3.027, -14.004], [-9.046, 1.634, -13.959], [-4.491, 5.701, -13.999], [-1.402, 1.632, -13.953], [-13.674, 4.362, -13.925], [-10.608, 0.26, -13.917], [-2.961, 0.372, -13.961], [-6.049, 4.308, -13.938], [-7.53, 3.009, -13.928], [-12.138, 5.63, -13.861], [-6.292, 6.219, -13.367], [-3.216, 2.296, -13.336], [-11.873, 3.696, -13.227], [-9.33, 3.504, -13.214], [-8.707, 6.434, -13.164], [-2.747, 5.137, -13.197], [-0.017, 5.05, -13.05], [-5.78, 2.471, -13.057], [-15.08, 0.992, -13.008], [-12.408, 0.833, -12.975], [-1.165, 3.033, -12.42], [-13.977, 3.025, -12.367], [-10.202, 1.444, -12.25], [-4.401, 0.434, -12.289], [-10.657, 5.459, -12.157], [-7.34, 4.323, -12.175], [-1.909, 0.559, -12.045], [-4.865, 4.595, -12.014], [-13.215, 5.421, -11.865], [-7.804, 1.765, -11.767], [-11.866, 2.578, -11.286], [-3.991, 2.482, -11.298], [-1.564, 5.044, -11.262], [-6.532, 6.485, -11.221], [-9.364, 3.701, -10.992], [-9.071, 6.591, -10.868], [-15.299, 1.933, -10.871], [-14.989, 6.255, -10.786], [-11.731, 0.103, -10.719], [-6.232, 3.104, -10.665], [-3.619, 6.02, -10.594], [-13.618, 3.784, -10.325], [-1.965, 2.929, -10.251], [-10.123, 1.785, -9.818], [-7.756, 5.079, -9.84], [-9.587, 3.497, -8.418], [-15.304, 6.625, -8.372], [-11.55, 0.127, -8.342], [-5.798, 3.244, -8.323], [-3.8, 6.552, -8.294], [-7.644, 6.609, -8.209], [-13.438, 3.423, -8.08], [-1.914, 3.26, -8.002], [-9.553, 1.161, -7.555], [-5.715, 1.045, -7.495], [-11.475, 4.561, -7.477], [-13.463, 1.149, -7.469], [-1.869, 0.987, -7.464], [-7.648, 4.377, -7.442], [-3.895, 4.372, -7.45], [-15.385, 4.481, -7.399], [-5.77, 1.11, -5.104], [-7.693, 4.442, -5.104], [-1.923, 1.11, -5.104], [-3.846, 4.442, -5.104], [-13.462, 1.11, -5.104], [0.0, 4.442, -5.104], [-9.616, 1.11, -5.104], [-11.539, 4.442, -5.104], [-3.846, 2.221, -4.318], [-5.77, 5.552, -4.318], [0.0, 2.221, -4.318], [-1.923, 5.552, -4.318], [-11.539, 2.221, -4.318], [-13.462, 5.552, -4.318], [-7.693, 2.221, -4.318], [-9.616, 5.552, -4.318], [-3.846, 2.221, -1.963], [-5.77, 5.552, -1.963], [0.0, 2.221, -1.963], [-1.923, 5.552, -1.963], [-11.539, 2.221, -1.963], [-13.462, 5.552, -1.963], [-7.693, 2.221, -1.963], [-9.616, 5.552, -1.963], [-1.923, 3.331, -1.178], [-3.846, 0.0, -1.178], [-13.462, 3.331, -1.178], [0.0, 6.662, -1.178], [-9.616, 3.331, -1.178], [-11.539, 6.662, -1.178], [-5.77, 3.331, -1.178], [-7.693, 6.662, -1.178], [-1.923, 3.331, 1.178], [-3.846, 6.662, 1.178], [-13.462, 3.331, 1.178], [0.0, 6.662, 1.178], [-9.616, 3.331, 1.178], [-11.539, 6.662, 1.178], [-5.77, 3.331, 1.178], [-7.693, 6.662, 1.178], [0.0, 4.442, 1.963], [-1.923, 1.11, 1.963], [-11.539, 4.442, 1.963], [-13.462, 1.11, 1.963], [-7.693, 4.442, 1.963], [-9.616, 1.11, 1.963], [-3.846, 4.442, 1.963], [-5.77, 1.11, 1.963], [0.0, 4.442, 4.318], [-1.923, 1.11, 4.318], [-11.539, 4.442, 4.318], [-13.462, 1.11, 4.318], [-7.693, 4.442, 4.318], [-9.616, 1.11, 4.318], [-3.846, 4.442, 4.318], [-5.77, 1.11, 4.318], [-13.462, 5.552, 5.104], [0.0, 2.221, 5.104], [-9.616, 5.552, 5.104], [-11.539, 2.221, 5.104], [-5.77, 5.552, 5.104], [-7.693, 2.221, 5.104], [-1.923, 5.552, 5.104], [-3.846, 2.221, 5.104], [-15.417, 2.248, 7.424], [-7.706, 2.056, 7.398], [-5.784, 5.379, 7.491], [-13.507, 5.582, 7.458], [-3.85, 2.166, 7.478], [-1.917, 5.601, 7.428], [-9.582, 5.472, 7.516], [-11.588, 2.233, 7.541], [-1.953, 3.384, 8.12], [-11.56, 6.635, 8.206], [-9.551, 3.234, 8.2], [-15.399, 0.081, 8.275], [-5.832, 3.164, 8.274], [-13.59, 3.402, 8.312], [-3.719, 6.676, 8.502], [-7.736, 6.597, 8.468], [-5.632, 6.036, 9.636], [-10.045, 5.958, 9.957], [-11.871, 2.6, 10.341], [-8.566, 2.928, 10.331], [-2.058, 3.742, 10.4], [-5.484, 1.4, 10.578], [-6.118, 3.487, 10.467], [-12.042, 0.302, 10.532], [-14.34, 3.678, 10.632], [-15.408, 0.488, 10.643], [-2.415, 6.353, 10.685], [-8.405, 0.608, 10.799], [-4.234, 4.619, 10.878], [-11.666, 4.718, 11.02], [-13.623, 1.658, 11.469], [-0.606, 5.115, 11.597], [-10.385, 1.46, 11.73], [-13.606, 5.678, 11.664], [-3.634, 2.545, 11.741], [-0.886, 2.499, 11.787], [-7.472, 4.28, 12.025], [-6.666, 6.512, 11.908], [-9.794, 3.943, 11.954], [-4.293, 6.695, 11.926], [-8.294, 2.156, 12.753], [-8.843, 6.006, 12.736], [-11.978, 3.164, 12.755], [-2.171, 0.692, 12.742], [-2.668, 4.549, 12.768], [-5.746, 1.966, 12.799], [-11.462, 6.165, 12.792], [-5.366, 4.644, 12.832], [-14.445, 3.563, 12.88], [-15.08, 0.5, 12.91], [-2.419, 2.631, 13.506], [-10.157, 2.644, 13.576], [-0.9, 3.991, 13.572], [-3.948, 1.328, 13.576], [-13.243, 6.676, 13.599], [-11.671, 1.35, 13.614], [-14.757, 5.358, 13.633], [-5.523, 6.69, 13.679], [-7.041, 5.524, 13.738], [-8.718, 3.979, 13.767], [-13.494, 1.964, 14.328], [-4.229, 3.288, 14.36], [-9.883, 0.706, 14.369], [-6.842, 3.399, 14.387], [-7.356, 0.748, 14.405], [-12.925, 4.708, 14.376], [-10.441, 4.711, 14.391], [-0.648, 2.04, 14.366], [-1.201, 5.948, 14.395], [-3.714, 5.978, 14.385], [-14.517, 6.702, 15.298], [-11.438, 2.708, 15.25], [-5.256, 1.367, 15.278], [-2.184, 3.991, 15.25], [-8.351, 5.393, 15.287], [-15.01, 3.989, 15.281], [-11.953, 6.678, 15.266], [-5.776, 5.319, 15.319], [-2.706, 1.304, 15.244], [-8.886, 2.648, 15.304], [-0.926, 0.668, 16.051], [-13.224, 3.346, 16.038], [-7.056, 2.034, 16.075], [-3.977, 4.643, 16.055], [-10.156, 6.033, 16.06], [-2.464, 5.982, 16.081], [-14.762, 2.015, 16.066], [-8.616, 0.687, 16.096], [-5.52, 3.341, 16.08], [-11.69, 4.691, 16.08], [-0.656, 5.344, 16.895], [-12.964, 1.371, 16.881], [-6.799, 6.701, 16.912], [-3.716, 2.67, 16.885], [-9.88, 4.044, 16.895], [-1.183, 2.648, 16.886], [-13.491, 5.335, 16.892], [-7.334, 4.004, 16.904], [-4.258, 6.651, 16.9], [-10.418, 1.352, 16.889], [-2.188, 0.678, 17.733], [-14.5, 3.358, 17.72], [-8.336, 2.029, 17.748], [-5.257, 4.678, 17.754], [-11.418, 6.036, 17.726], [-2.726, 4.647, 17.739], [-15.035, 0.664, 17.726], [-8.871, 6.009, 17.746], [-5.79, 2.004, 17.754], [-11.954, 3.342, 17.718], [-3.995, 1.328, 18.551], [-0.925, 3.993, 18.532], [-10.14, 2.698, 18.533], [-7.06, 5.347, 18.557], [-13.228, 6.683, 18.522], [-5.529, 6.669, 18.589], [-2.465, 2.66, 18.571], [-11.685, 1.359, 18.556], [-8.598, 4.02, 18.577], [-14.771, 5.341, 18.559], [-3.725, 6.002, 19.386], [-0.654, 2.014, 19.363], [-9.875, 0.707, 19.37], [-6.79, 3.356, 19.396], [-12.959, 4.696, 19.356], [-4.26, 3.318, 19.393], [-1.192, 5.981, 19.371], [-10.407, 4.684, 19.363], [-7.329, 0.677, 19.391], [-13.496, 2.003, 19.348], [-5.26, 1.355, 20.248], [-2.187, 4.0, 20.222], [-11.421, 2.71, 20.184], [-8.331, 5.363, 20.224], [-14.5, 6.686, 20.19], [-5.794, 5.324, 20.249], [-2.722, 1.316, 20.225], [-11.949, 6.668, 20.189], [-8.862, 2.666, 20.218], [-15.032, 3.994, 20.194], [-7.055, 2.025, 21.073], [-3.994, 4.64, 21.056], [-13.229, 3.363, 20.991], [-10.149, 6.031, 21.015], [-0.926, 0.656, 21.016], [-8.6, 0.699, 21.06], [-5.524, 3.324, 21.096], [-14.774, 2.012, 21.029], [-11.688, 4.706, 21.035], [-2.461, 5.976, 21.063], [-6.786, 6.721, 21.865], [-3.727, 2.639, 21.889], [-12.976, 1.389, 21.761], [-9.887, 4.044, 21.796], [-0.663, 5.34, 21.822], [-7.334, 3.996, 21.868], [-4.252, 6.626, 21.852], [-13.483, 5.352, 21.827], [-10.408, 1.372, 21.813], [-1.166, 2.636, 21.839]]}, "structure_relaxed_in_r2scan": {"lattice_angstrom": [[0.0, 6.662, 0.0], [-15.386, 0.0, 0.0], [-7.22, 2.338, 37.438]], "species": ["Ni", "Ni", "Ni", "Ni", "Ni", "Ni", "Ni", "Ni", "Ni", "Ni", "B", "B", "B", "B", "B", "B", "B", "B", "B", "B", "Ni", "Ni", "Ni", "Ni", "Ni", "Ni", "Ni", "Ni", "Ni", "Ni", "Ni", "Ni", "Ni", "Ni", "Ni", "Ni", "Ni", "Ni", "Ni", "Ni", "Si", "Si", "Si", "Si", "Si", "Si", "Si", "Si", "Si", "Si", "Si", "Si", "Si", "Ni", "Ni", "Si", "Si", "Si", "Si", "Si", "Si", "Si", "Si", "Si", "Si", "Si", "Si", "Si", "Si", "Si", "Si", "Si", "Si", "Si", "Si", "Si", "Si", "Si", "Si", "Si", "Si", "Si", "Si", "Si", "Si", "Si", "Si", "Si", "Si", "Si", "Si", "Si", "Si", "Si", "Si", "Si", "Si", "Si", "Si", "Si", "Si", "Si", "Si", "Si", "Si", "Si", "Si", "Si", "Si", "Si", "Si", "Si", "Si", "Si", "Si", "Si", "Si", "Si", "Si", "Si", "Si", "Si", "Si", "Si", "Si", "Si", "Si", "Si", "Si", "Si", "Si", "Si", "Si", "Si", "Si", "Si", "Si", "Si", "Si", "Si", "Si", "Si", "Si", "Si", "Si", "Si", "Si", "Si", "Si", "Si", "Si", "Ni", "Ni", "Si", "Si", "Si", "Si", "Ni", "Si", "Si", "Si", "Si", "Si", "Si", "Si", "Ni", "Ni", "Ni", "Ni", "Ni", "Ni", "Si", "Ni", "Ni", "Ni", "Ni", "Ni", "Ni", "Ni", "Ni", "Ni", "Ni", "Ni", "Ni", "Ni", "B", "B", "B", "B", "B", "B", "B", "B", "B", "B", "Ni", "Ni", "Ni", "Ni", "Ni", "Ni", "Ni", "Ni", "Ni", "Ni", "Ni", "Ni", "Ni", "Ni", "Ni", "Ni", "Ni", "Ni", "Ni", "Ni", "B", "B", "B", "B", "B", "B", "B", "B", "B", "B", "Ni", "Ni", "Ni", "Ni", "Ni", "Ni", "Ni", "Ni", "Ni", "Ni", "Ni", "Ni", "Ni", "Ni", "Ni", "Ni", "Ni", "Ni", "Ni", "Ni", "B", "B", "B", "B", "B", "B", "B", "B", "B", "B", "Ni", "Ni", "Ni", "Ni", "Ni", "Ni", "Ni", "Ni", "Ni", "Ni", "Ni", "Ni", "Ni", "Ni", "Ni", "Ni", "Ni", "Ni", "Ni", "Ni", "B", "B", "B", "B", "B", "B", "B", "B", "B", "B", "Ni", "Ni", "Ni", "Ni", "Ni", "Ni", "Ni", "Ni", "Ni", "Ni"], "cartesian_positions_angstrom": [[-7.827, 4.958, -14.774], [-1.661, 3.699, -14.76], [-10.873, 2.242, -14.724], [-4.783, 1.036, -14.776], [-7.273, 1.075, -14.77], [-10.335, 5.001, -14.726], [-4.23, 3.771, -14.746], [-13.404, 2.281, -14.695], [-1.124, 6.352, -14.7], [-13.952, 6.325, -14.628], [-15.227, 3.022, -13.991], [-9.028, 1.645, -13.956], [-4.488, 5.713, -14.004], [-1.412, 1.636, -13.938], [-13.662, 4.373, -13.91], [-10.613, 0.26, -13.924], [-2.957, 0.373, -13.967], [-6.04, 4.317, -13.948], [-7.54, 3.003, -13.934], [-12.131, 5.634, -13.865], [-6.295, 6.234, -13.364], [-3.232, 2.309, -13.326], [-11.862, 3.681, -13.204], [-9.343, 3.505, -13.196], [-8.702, 6.435, -13.162], [-2.735, 5.127, -13.19], [-0.025, 5.078, -13.02], [-5.77, 2.499, -13.048], [-15.085, 1.01, -12.995], [-12.421, 0.844, -12.962], [-1.175, 3.046, -12.405], [-13.979, 3.038, -12.362], [-10.206, 1.436, -12.258], [-4.4, 0.446, -12.297], [-10.654, 5.472, -12.179], [-7.348, 4.344, -12.202], [-1.911, 0.557, -12.027], [-4.856, 4.612, -12.018], [-13.232, 5.424, -11.856], [-7.789, 1.751, -11.818], [-11.889, 2.531, -11.276], [-4.027, 2.475, -11.287], [-1.573, 5.047, -11.251], [-6.52, 6.464, -11.209], [-9.35, 3.678, -10.975], [-9.059, 6.59, -10.881], [-15.297, 1.983, -10.852], [-15.012, 6.316, -10.835], [-11.751, 0.08, -10.717], [-6.278, 3.099, -10.679], [-3.635, 6.043, -10.588], [-13.587, 3.783, -10.315], [-2.001, 2.922, -10.256], [-10.14, 1.778, -9.828], [-7.746, 5.057, -9.843], [-9.578, 3.47, -8.398], [-15.314, 6.631, -8.388], [-11.54, 0.115, -8.339], [-5.802, 3.255, -8.33], [-3.799, 6.572, -8.288], [-7.659, 6.618, -8.221], [-13.426, 3.408, -8.07], [-1.903, 3.277, -8.009], [-9.554, 1.165, -7.537], [-5.728, 1.048, -7.5], [-11.462, 4.551, -7.471], [-13.46, 1.13, -7.471], [-1.867, 1.0, -7.465], [-7.651, 4.393, -7.437], [-3.892, 4.38, -7.454], [-15.371, 4.484, -7.402], [-5.77, 1.11, -5.104], [-7.693, 4.442, -5.104], [-1.923, 1.11, -5.104], [-3.846, 4.442, -5.104], [-13.462, 1.11, -5.104], [0.0, 4.442, -5.104], [-9.616, 1.11, -5.104], [-11.539, 4.442, -5.104], [-3.846, 2.221, -4.318], [-5.77, 5.552, -4.318], [0.0, 2.221, -4.318], [-1.923, 5.552, -4.318], [-11.539, 2.221, -4.318], [-13.462, 5.552, -4.318], [-7.693, 2.221, -4.318], [-9.616, 5.552, -4.318], [-3.846, 2.221, -1.963], [-5.77, 5.552, -1.963], [0.0, 2.221, -1.963], [-1.923, 5.552, -1.963], [-11.539, 2.221, -1.963], [-13.462, 5.552, -1.963], [-7.693, 2.221, -1.963], [-9.616, 5.552, -1.963], [-1.923, 3.331, -1.178], [-3.846, 0.0, -1.178], [-13.462, 3.331, -1.178], [0.0, 6.662, -1.178], [-9.616, 3.331, -1.178], [-11.539, 6.662, -1.178], [-5.77, 3.331, -1.178], [-7.693, 6.662, -1.178], [-1.923, 3.331, 1.178], [-3.846, 6.662, 1.178], [-13.462, 3.331, 1.178], [0.0, 6.662, 1.178], [-9.616, 3.331, 1.178], [-11.539, 6.662, 1.178], [-5.77, 3.331, 1.178], [-7.693, 6.662, 1.178], [0.0, 4.442, 1.963], [-1.923, 1.11, 1.963], [-11.539, 4.442, 1.963], [-13.462, 1.11, 1.963], [-7.693, 4.442, 1.963], [-9.616, 1.11, 1.963], [-3.846, 4.442, 1.963], [-5.77, 1.11, 1.963], [0.0, 4.442, 4.318], [-1.923, 1.11, 4.318], [-11.539, 4.442, 4.318], [-13.462, 1.11, 4.318], [-7.693, 4.442, 4.318], [-9.616, 1.11, 4.318], [-3.846, 4.442, 4.318], [-5.77, 1.11, 4.318], [-13.462, 5.552, 5.104], [0.0, 2.221, 5.104], [-9.616, 5.552, 5.104], [-11.539, 2.221, 5.104], [-5.77, 5.552, 5.104], [-7.693, 2.221, 5.104], [-1.923, 5.552, 5.104], [-3.846, 2.221, 5.104], [-15.415, 2.262, 7.422], [-7.714, 2.086, 7.406], [-5.814, 5.396, 7.491], [-13.504, 5.59, 7.459], [-3.862, 2.183, 7.478], [-1.924, 5.604, 7.428], [-9.589, 5.486, 7.482], [-11.588, 2.255, 7.515], [-1.956, 3.383, 8.134], [-11.564, 6.655, 8.2], [-9.568, 3.256, 8.239], [-15.405, 0.088, 8.272], [-5.835, 3.194, 8.267], [-13.58, 3.404, 8.328], [-3.708, 6.695, 8.523], [-7.748, 6.612, 8.462], [-5.64, 6.032, 9.659], [-10.015, 5.804, 9.86], [-11.792, 2.585, 10.458], [-8.572, 2.887, 10.385], [-2.075, 3.758, 10.425], [-5.443, 1.386, 10.61], [-6.138, 3.439, 10.477], [-11.984, 0.297, 10.526], [-14.296, 3.69, 10.632], [-15.397, 0.455, 10.633], [-2.426, 6.334, 10.683], [-8.444, 0.541, 10.795], [-4.257, 4.599, 10.875], [-11.687, 4.722, 11.036], [-13.614, 1.641, 11.456], [-0.605, 5.103, 11.623], [-10.372, 1.452, 11.815], [-13.598, 5.691, 11.671], [-3.635, 2.532, 11.777], [-0.881, 2.488, 11.794], [-7.472, 4.265, 12.031], [-6.674, 6.505, 11.918], [-9.803, 3.95, 11.985], [-4.292, 6.66, 11.966], [-8.28, 2.169, 12.749], [-8.837, 6.002, 12.766], [-11.98, 3.154, 12.776], [-2.168, 0.688, 12.753], [-2.668, 4.546, 12.757], [-5.741, 1.946, 12.823], [-11.449, 6.154, 12.792], [-5.374, 4.625, 12.846], [-14.432, 3.548, 12.873], [-15.08, 0.501, 12.908], [-2.415, 2.634, 13.533], [-10.142, 2.66, 13.621], [-0.89, 3.996, 13.587], [-3.938, 1.327, 13.598], [-13.24, 6.673, 13.613], [-11.666, 1.34, 13.638], [-14.758, 5.352, 13.629], [-5.523, 6.673, 13.703], [-7.053, 5.49, 13.756], [-8.692, 3.998, 13.787], [-13.499, 1.961, 14.349], [-4.229, 3.282, 14.389], [-9.878, 0.701, 14.395], [-6.825, 3.388, 14.425], [-7.346, 0.738, 14.417], [-12.93, 4.702, 14.387], [-10.435, 4.712, 14.412], [-0.642, 2.037, 14.369], [-1.201, 5.949, 14.402], [-3.703, 5.965, 14.398], [-14.51, 6.681, 15.297], [-11.436, 2.706, 15.256], [-5.245, 1.354, 15.285], [-2.184, 3.989, 15.248], [-8.344, 5.4, 15.312], [-15.016, 3.991, 15.279], [-11.953, 6.668, 15.267], [-5.773, 5.324, 15.325], [-2.705, 1.304, 15.248], [-8.874, 2.641, 15.313], [-0.916, 0.668, 16.054], [-13.228, 3.344, 16.048], [-7.045, 2.03, 16.091], [-3.977, 4.643, 16.069], [-10.155, 6.027, 16.079], [-2.456, 5.986, 16.09], [-14.764, 2.008, 16.073], [-8.611, 0.682, 16.111], [-5.513, 3.34, 16.103], [-11.687, 4.695, 16.088], [-0.658, 5.345, 16.894], [-12.962, 1.367, 16.878], [-6.796, 6.699, 16.92], [-3.712, 2.668, 16.898], [-9.882, 4.042, 16.898], [-1.181, 2.647, 16.885], [-13.489, 5.326, 16.894], [-7.331, 4.004, 16.916], [-4.251, 6.648, 16.908], [-10.411, 1.346, 16.893], [-2.183, 0.68, 17.731], [-14.499, 3.354, 17.722], [-8.332, 2.027, 17.752], [-5.256, 4.683, 17.76], [-11.418, 6.038, 17.734], [-2.726, 4.649, 17.738], [-15.032, 0.659, 17.728], [-8.87, 6.001, 17.757], [-5.787, 2.003, 17.757], [-11.956, 3.337, 17.715], [-3.988, 1.333, 18.556], [-0.924, 3.993, 18.532], [-10.14, 2.696, 18.534], [-7.059, 5.342, 18.567], [-13.228, 6.681, 18.523], [-5.521, 6.672, 18.594], [-2.456, 2.662, 18.573], [-11.686, 1.358, 18.554], [-8.599, 4.017, 18.579], [-14.769, 5.336, 18.554], [-3.723, 6.004, 19.39], [-0.651, 2.011, 19.359], [-9.875, 0.712, 19.364], [-6.788, 3.354, 19.405], [-12.953, 4.694, 19.354], [-4.26, 3.319, 19.395], [-1.19, 5.98, 19.364], [-10.407, 4.677, 19.362], [-7.327, 0.672, 19.399], [-13.499, 1.998, 19.341], [-5.258, 1.356, 20.248], [-2.187, 4.006, 20.218], [-11.425, 2.708, 20.181], [-8.332, 5.36, 20.227], [-14.499, 6.684, 20.189], [-5.793, 5.325, 20.25], [-2.721, 1.319, 20.222], [-11.947, 6.663, 20.187], [-8.862, 2.665, 20.218], [-15.03, 3.994, 20.187], [-7.051, 2.02, 21.062], [-3.992, 4.641, 21.051], [-13.228, 3.357, 20.976], [-10.146, 6.033, 21.002], [-0.927, 0.653, 21.003], [-8.604, 0.689, 21.051], [-5.52, 3.332, 21.088], [-14.774, 2.008, 21.019], [-11.686, 4.702, 21.027], [-2.452, 5.985, 21.054], [-6.784, 6.716, 21.872], [-3.732, 2.637, 21.881], [-12.974, 1.377, 21.756], [-9.888, 4.043, 21.798], [-0.661, 5.334, 21.812], [-7.335, 3.994, 21.874], [-4.253, 6.63, 21.852], [-13.486, 5.355, 21.826], [-10.413, 1.372, 21.802], [-1.167, 2.642, 21.828]]}}, {"contact_face": "(101)", "contact_strains_percent": [1.5, -5.2], "area_angstrom2": 76.9, "formula": "B37Ni84Si87", "electron_barrier_eV": 0.61, "hole_barrier_eV": 0.5, "interface_energy_J_per_m2": 0.52, "rough_electron_barriers_at_the_semiconductors_upper_and_lower_faces_from_the_field_in_its_middle_eV": [0.5, 0.73], "depth_of_the_deepest_atom_whose_bonding_differs_from_the_bulks_angstrom": 3.9, "k_mesh": [4, 4, 1], "largest_force_eV_per_angstrom": 0.064, "relaxation_settled": true, "thickest_mixed_layer_angstrom": 2.4, "contact_atoms": 121, "contact_atoms_over_3.6_angstrom_from_the_semiconductors": 63, "structure_from_the_learned_potential": {"lattice_angstrom": [[-7.693, 0.0, 0.0], [1.923, -9.993, 0.0], [0.932, 2.735, 35.385]], "species": ["Ni", "Ni", "Ni", "Ni", "Ni", "Ni", "Ni", "Ni", "B", "B", "Ni", "B", "B", "B", "Ni", "Ni", "Ni", "Ni", "Ni", "Ni", "B", "Si", "B", "Ni", "B", "Ni", "Ni", "Ni", "Ni", "Ni", "Ni", "Ni", "Si", "Si", "Si", "Si", "Ni", "Si", "Si", "Ni", "Ni", "Si", "Si", "Ni", "Si", "Si", "Si", "Si", "Si", "Si", "Si", "Si", "Si", "Si", "Si", "Si", "Si", "Si", "Si", "Si", "Si", "Si", "Si", "Si", "Si", "Si", "Si", "Si", "Si", "Si", "Si", "Si", "Si", "Si", "Si", "Si", "Si", "Si", "Si", "Si", "Si", "Si", "Si", "Si", "Si", "Si", "Si", "Si", "Si", "Si", "Si", "Si", "Si", "Si", "Si", "Si", "Si", "Si", "Si", "Si", "Si", "Si", "Si", "Si", "Si", "Si", "Si", "Si", "Si", "Si", "Si", "Si", "Si", "Si", "Si", "Si", "Ni", "Ni", "Si", "Si", "Si", "Si", "Si", "Si", "Ni", "Ni", "Ni", "Ni", "Ni", "Ni", "Ni", "Ni", "B", "Ni", "B", "B", "B", "Ni", "Ni", "Ni", "Ni", "Ni", "Ni", "B", "B", "B", "B", "B", "Ni", "Ni", "Ni", "Ni", "Ni", "Ni", "Ni", "Ni", "Ni", "Ni", "B", "B", "B", "B", "B", "Ni", "Ni", "Ni", "Ni", "Ni", "Ni", "Ni", "Ni", "Ni", "Ni", "B", "B", "B", "B", "B", "Ni", "Ni", "Ni", "Ni", "Ni", "Ni", "Ni", "Ni", "Ni", "Ni", "B", "B", "B", "B", "B", "Ni", "Ni", "Ni", "Ni", "Ni", "Ni", "Ni", "Ni", "Ni", "Ni", "B", "B", "B", "B", "B"], "cartesian_positions_angstrom": [[0.256, -8.271, -15.304], [-2.455, -2.225, -15.258], [-3.303, -6.19, -15.23], [-5.966, -0.221, -15.194], [-6.556, -4.363, -15.146], [-0.907, -3.755, -14.267], [-1.714, -7.65, -14.16], [-4.403, -1.741, -14.111], [-1.729, -5.552, -14.034], [-6.024, -7.593, -13.986], [1.671, -9.636, -13.907], [-1.07, -1.622, -13.865], [-2.644, -9.625, -13.828], [-5.265, -3.623, -13.772], [-5.14, -5.787, -13.611], [-6.773, -2.098, -13.601], [-4.06, -8.09, -13.594], [-3.304, -4.17, -13.551], [-2.539, -0.142, -13.497], [0.145, -6.249, -13.491], [0.059, -8.276, -13.214], [-3.068, -6.357, -12.586], [-0.59, -2.916, -12.568], [-6.038, -0.134, -12.338], [-4.116, -0.77, -12.35], [-6.702, -4.21, -12.393], [-2.57, -2.287, -12.144], [-1.952, -8.642, -12.042], [-1.346, -4.735, -12.005], [-6.04, -7.746, -11.972], [-4.931, -2.608, -11.916], [-0.612, -1.026, -11.841], [-3.409, -4.253, -11.169], [0.367, -6.038, -11.06], [-2.531, -0.19, -10.969], [-3.84, -8.185, -10.904], [-4.755, -6.049, -10.728], [-6.54, -1.685, -10.613], [-1.099, -2.986, -10.481], [-2.305, -6.444, -10.413], [-4.691, -0.314, -10.378], [1.695, -9.348, -10.37], [-5.721, -4.04, -10.318], [-0.262, -8.008, -10.219], [-3.84, -6.643, -8.497], [-0.05, -6.663, -8.384], [-3.875, -0.05, -8.307], [-1.83, -3.268, -8.238], [-5.722, -9.914, -8.119], [-5.747, -3.412, -8.089], [-1.937, -5.532, -7.551], [-0.049, -8.88, -7.495], [-3.78, -8.805, -7.461], [-5.776, -5.657, -7.467], [-3.808, -2.233, -7.463], [0.063, -2.178, -7.42], [0.0, -2.221, -5.104], [0.0, -8.883, -5.104], [-3.846, -2.221, -5.104], [-3.846, -8.883, -5.104], [-5.77, -5.552, -5.104], [-1.923, -5.552, -5.104], [-5.77, -1.11, -4.318], [-5.77, -7.773, -4.318], [-1.923, -1.11, -4.318], [-1.923, -7.773, -4.318], [-3.846, -4.442, -4.318], [0.0, -4.442, -4.318], [-5.77, -1.11, -1.963], [-5.77, -7.773, -1.963], [-1.923, -1.11, -1.963], [-1.923, -7.773, -1.963], [-3.846, -4.442, -1.963], [0.0, -4.442, -1.963], [-3.846, 0.0, -1.178], [-3.846, -6.662, -1.178], [0.0, 0.0, -1.178], [0.0, -6.662, -1.178], [-1.923, -3.331, -1.178], [-5.77, -3.331, -1.178], [-3.846, 0.0, 1.178], [-3.846, -6.662, 1.178], [0.0, 0.0, 1.178], [0.0, -6.662, 1.178], [-1.923, -3.331, 1.178], [-5.77, -3.331, 1.178], [0.0, -8.883, 1.963], [-1.923, -5.552, 1.963], [-3.846, -8.883, 1.963], [-5.77, -5.552, 1.963], [0.0, -2.221, 1.963], [-3.846, -2.221, 1.963], [0.0, -8.883, 4.318], [-1.923, -5.552, 4.318], [-3.846, -8.883, 4.318], [-5.77, -5.552, 4.318], [0.0, -2.221, 4.318], [-3.846, -2.221, 4.318], [-5.77, -7.773, 5.104], [0.0, -4.442, 5.104], [-1.923, -7.773, 5.104], [-3.846, -4.442, 5.104], [-5.77, -1.11, 5.104], [-1.923, -1.11, 5.104], [-5.792, -1.217, 7.408], [-1.965, -7.756, 7.426], [-0.094, -4.506, 7.442], [-5.768, -7.82, 7.469], [-3.873, -4.343, 7.512], [-1.965, -1.126, 7.569], [-2.033, -9.963, 8.14], [-3.878, -6.571, 8.184], [-7.604, -0.048, 8.23], [-5.908, -3.41, 8.27], [-0.019, -6.742, 8.264], [-1.892, -3.357, 8.534], [-6.03, -7.205, 9.792], [-1.092, -1.318, 9.819], [-2.59, -9.389, 10.347], [-6.93, -3.9, 10.398], [-3.865, -6.158, 10.487], [-6.702, -0.223, 10.508], [-0.334, -7.956, 10.534], [-3.085, -2.042, 10.629], [-1.422, -3.62, 10.895], [-2.223, -7.398, 11.444], [1.148, -9.364, 11.467], [-4.973, -1.437, 11.519], [-5.671, -5.394, 11.515], [-3.747, -3.976, 11.649], [-4.52, -8.074, 11.632], [-0.323, -5.855, 11.6], [-2.24, -5.346, 11.644], [-7.296, -2.036, 11.786], [-1.496, -1.331, 11.838], [1.291, -7.284, 11.844], [-5.65, -3.338, 11.961], [-1.139, -9.94, 11.959], [-3.725, -6.073, 13.03], [-2.95, -2.112, 13.064], [-0.267, -7.924, 13.04], [-6.438, -0.057, 13.079], [0.5, -4.054, 13.093], [-5.926, -8.505, 13.268], [-1.74, -6.493, 13.258], [-0.965, -2.537, 13.306], [-5.162, -4.548, 13.342], [-4.46, -0.562, 13.362], [-1.865, -4.388, 13.402], [-2.613, -8.485, 13.565], [-1.102, -0.458, 13.618], [-6.083, -6.441, 13.664], [-5.304, -2.449, 13.696], [-0.4, -5.877, 14.687], [-4.562, -7.971, 14.72], [-3.761, -3.981, 14.734], [-1.128, -9.937, 14.739], [-7.283, -1.936, 14.741], [-1.239, -7.81, 14.902], [-4.653, -5.823, 14.944], [-0.474, -3.812, 14.905], [-3.875, -1.836, 14.992], [-5.438, -9.818, 14.94], [-2.721, -6.392, 15.212], [-6.175, -4.401, 15.258], [-1.94, -2.398, 15.248], [-5.413, -0.394, 15.248], [0.737, -8.398, 15.197], [-2.578, -8.528, 16.357], [-6.039, -6.549, 16.326], [-1.804, -4.543, 16.36], [-5.27, -2.538, 16.346], [-1.043, -0.525, 16.353], [-0.62, -9.103, 16.637], [-4.08, -7.111, 16.625], [0.151, -5.12, 16.644], [-3.314, -3.114, 16.628], [-6.772, -1.119, 16.656], [-0.727, -6.992, 16.806], [-4.171, -5.011, 16.868], [0.051, -3.004, 16.847], [-3.419, -0.986, 16.875], [-4.942, -9.004, 16.871], [-2.668, -6.487, 18.022], [-6.134, -4.459, 17.986], [-1.904, -2.475, 17.995], [-5.368, -0.486, 18.073], [0.77, -8.442, 17.999], [0.661, -6.347, 18.186], [-2.772, -4.344, 18.234], [-6.225, -2.344, 18.207], [-2.007, -0.354, 18.242], [-3.547, -8.348, 18.249], [-0.822, -4.924, 18.532], [-4.28, -2.916, 18.513], [-0.049, -0.935, 18.513], [-1.596, -8.909, 18.526], [-5.066, -6.928, 18.497], [-0.675, -7.073, 19.658], [-4.131, -5.087, 19.589], [0.17, -3.096, 19.602], [-3.362, -1.055, 19.658], [-4.917, -9.057, 19.611], [1.325, -7.658, 19.99], [-2.186, -5.645, 19.918], [-5.521, -3.645, 20.03], [-1.437, -1.65, 19.878], [-2.967, -9.625, 19.931]]}, "structure_relaxed_in_r2scan": {"lattice_angstrom": [[-7.693, 0.0, 0.0], [1.923, -9.993, 0.0], [0.922, 2.775, 35.374]], "species": ["Ni", "Ni", "Ni", "Ni", "Ni", "Ni", "Ni", "Ni", "B", "B", "Ni", "B", "B", "B", "Ni", "Ni", "Ni", "Ni", "Ni", "Ni", "B", "Si", "B", "Ni", "B", "Ni", "Ni", "Ni", "Ni", "Ni", "Ni", "Ni", "Si", "Si", "Si", "Si", "Ni", "Si", "Si", "Ni", "Ni", "Si", "Si", "Ni", "Si", "Si", "Si", "Si", "Si", "Si", "Si", "Si", "Si", "Si", "Si", "Si", "Si", "Si", "Si", "Si", "Si", "Si", "Si", "Si", "Si", "Si", "Si", "Si", "Si", "Si", "Si", "Si", "Si", "Si", "Si", "Si", "Si", "Si", "Si", "Si", "Si", "Si", "Si", "Si", "Si", "Si", "Si", "Si", "Si", "Si", "Si", "Si", "Si", "Si", "Si", "Si", "Si", "Si", "Si", "Si", "Si", "Si", "Si", "Si", "Si", "Si", "Si", "Si", "Si", "Si", "Si", "Si", "Si", "Si", "Si", "Si", "Ni", "Ni", "Si", "Si", "Si", "Si", "Si", "Si", "Ni", "Ni", "Ni", "Ni", "Ni", "Ni", "Ni", "Ni", "B", "Ni", "B", "B", "B", "Ni", "Ni", "Ni", "Ni", "Ni", "Ni", "B", "B", "B", "B", "B", "Ni", "Ni", "Ni", "Ni", "Ni", "Ni", "Ni", "Ni", "Ni", "Ni", "B", "B", "B", "B", "B", "Ni", "Ni", "Ni", "Ni", "Ni", "Ni", "Ni", "Ni", "Ni", "Ni", "B", "B", "B", "B", "B", "Ni", "Ni", "Ni", "Ni", "Ni", "Ni", "Ni", "Ni", "Ni", "Ni", "B", "B", "B", "B", "B", "Ni", "Ni", "Ni", "Ni", "Ni", "Ni", "Ni", "Ni", "Ni", "Ni", "B", "B", "B", "B", "B"], "cartesian_positions_angstrom": [[0.248, -8.292, -15.299], [-2.451, -2.238, -15.247], [-3.313, -6.192, -15.229], [-5.969, -0.231, -15.211], [-6.576, -4.367, -15.179], [-0.909, -3.762, -14.262], [-1.727, -7.652, -14.184], [-4.406, -1.743, -14.135], [-1.728, -5.554, -14.047], [-6.022, -7.598, -14.0], [1.686, -9.664, -13.922], [-1.062, -1.63, -13.868], [-2.628, -9.616, -13.873], [-5.272, -3.623, -13.805], [-5.152, -5.786, -13.641], [-6.782, -2.114, -13.618], [-4.069, -8.094, -13.586], [-3.312, -4.176, -13.556], [-2.532, -0.126, -13.541], [0.145, -6.265, -13.52], [0.05, -8.269, -13.202], [-3.088, -6.347, -12.625], [-0.579, -2.932, -12.562], [-6.003, -0.164, -12.393], [-4.093, -0.778, -12.387], [-6.695, -4.219, -12.401], [-2.55, -2.272, -12.178], [-1.956, -8.64, -12.079], [-1.354, -4.772, -12.012], [-6.043, -7.753, -11.985], [-4.909, -2.623, -11.93], [-0.584, -1.041, -11.818], [-3.414, -4.254, -11.175], [0.381, -6.027, -11.071], [-2.51, -0.161, -11.03], [-3.878, -8.212, -10.958], [-4.792, -6.041, -10.716], [-6.486, -1.64, -10.598], [-1.1, -3.014, -10.498], [-2.379, -6.464, -10.451], [-4.657, -0.268, -10.413], [1.652, -9.337, -10.358], [-5.741, -4.015, -10.332], [-0.295, -7.956, -10.242], [-3.815, -6.634, -8.506], [-0.04, -6.68, -8.369], [-3.902, -0.066, -8.304], [-1.815, -3.278, -8.235], [-5.729, -9.899, -8.116], [-5.748, -3.415, -8.088], [-1.92, -5.538, -7.534], [-0.067, -8.896, -7.478], [-3.788, -8.794, -7.454], [-5.762, -5.669, -7.47], [-3.806, -2.241, -7.461], [0.07, -2.168, -7.42], [0.0, -2.221, -5.104], [0.0, -8.883, -5.104], [-3.846, -2.221, -5.104], [-3.846, -8.883, -5.104], [-5.77, -5.552, -5.104], [-1.923, -5.552, -5.104], [-5.77, -1.11, -4.318], [-5.77, -7.773, -4.318], [-1.923, -1.11, -4.318], [-1.923, -7.773, -4.318], [-3.846, -4.442, -4.318], [0.0, -4.442, -4.318], [-5.77, -1.11, -1.963], [-5.77, -7.773, -1.963], [-1.923, -1.11, -1.963], [-1.923, -7.773, -1.963], [-3.846, -4.442, -1.963], [0.0, -4.442, -1.963], [-3.846, 0.0, -1.178], [-3.846, -6.662, -1.178], [0.0, 0.0, -1.178], [0.0, -6.662, -1.178], [-1.923, -3.331, -1.178], [-5.77, -3.331, -1.178], [-3.846, 0.0, 1.178], [-3.846, -6.662, 1.178], [0.0, 0.0, 1.178], [0.0, -6.662, 1.178], [-1.923, -3.331, 1.178], [-5.77, -3.331, 1.178], [0.0, -8.883, 1.963], [-1.923, -5.552, 1.963], [-3.846, -8.883, 1.963], [-5.77, -5.552, 1.963], [0.0, -2.221, 1.963], [-3.846, -2.221, 1.963], [0.0, -8.883, 4.318], [-1.923, -5.552, 4.318], [-3.846, -8.883, 4.318], [-5.77, -5.552, 4.318], [0.0, -2.221, 4.318], [-3.846, -2.221, 4.318], [-5.77, -7.773, 5.104], [0.0, -4.442, 5.104], [-1.923, -7.773, 5.104], [-3.846, -4.442, 5.104], [-5.77, -1.11, 5.104], [-1.923, -1.11, 5.104], [-5.793, -1.234, 7.41], [-1.954, -7.765, 7.417], [-0.09, -4.513, 7.437], [-5.754, -7.825, 7.473], [-3.859, -4.348, 7.527], [-1.966, -1.126, 7.55], [-2.027, -9.969, 8.143], [-3.854, -6.575, 8.207], [-7.608, -0.062, 8.212], [-5.908, -3.429, 8.284], [-0.007, -6.756, 8.262], [-1.873, -3.352, 8.54], [-6.005, -7.193, 9.793], [-1.107, -1.316, 9.807], [-2.61, -9.394, 10.344], [-6.936, -3.881, 10.42], [-3.855, -6.167, 10.511], [-6.698, -0.218, 10.507], [-0.309, -7.941, 10.53], [-3.081, -2.065, 10.651], [-1.409, -3.624, 10.949], [-2.208, -7.412, 11.432], [1.15, -9.394, 11.495], [-4.977, -1.457, 11.516], [-5.681, -5.39, 11.522], [-3.76, -4.001, 11.644], [-4.54, -8.059, 11.686], [-0.329, -5.884, 11.71], [-2.237, -5.36, 11.688], [-7.294, -2.021, 11.818], [-1.497, -1.351, 11.851], [1.29, -7.295, 11.848], [-5.648, -3.352, 11.984], [-1.147, -9.964, 11.937], [-3.719, -6.076, 13.038], [-2.95, -2.137, 13.067], [-0.258, -7.973, 13.056], [-6.429, -0.065, 13.086], [0.502, -4.053, 13.113], [-5.936, -8.527, 13.293], [-1.728, -6.522, 13.288], [-0.967, -2.545, 13.316], [-5.162, -4.565, 13.368], [-4.453, -0.566, 13.367], [-1.859, -4.398, 13.447], [-2.61, -8.476, 13.565], [-1.106, -0.462, 13.633], [-6.088, -6.445, 13.668], [-5.304, -2.459, 13.699], [-0.383, -5.894, 14.71], [-4.561, -7.979, 14.71], [-3.762, -3.98, 14.741], [-1.123, -9.93, 14.737], [-7.28, -1.94, 14.739], [-1.231, -7.808, 14.914], [-4.651, -5.831, 14.962], [-0.451, -3.826, 14.958], [-3.868, -1.831, 15.003], [-5.431, -9.823, 14.962], [-2.716, -6.386, 15.214], [-6.168, -4.393, 15.257], [-1.932, -2.401, 15.237], [-5.405, -0.396, 15.243], [0.74, -8.396, 15.216], [-2.591, -8.527, 16.348], [-6.051, -6.542, 16.328], [-1.818, -4.539, 16.355], [-5.28, -2.534, 16.346], [-1.051, -0.53, 16.352], [-0.632, -9.099, 16.633], [-4.093, -7.094, 16.597], [0.141, -5.105, 16.63], [-3.322, -3.103, 16.626], [-6.779, -1.097, 16.637], [-0.735, -6.994, 16.827], [-4.19, -4.99, 16.871], [0.045, -2.987, 16.853], [-3.422, -0.98, 16.878], [-4.957, -8.979, 16.866], [-2.678, -6.47, 17.992], [-6.142, -4.445, 17.986], [-1.904, -2.473, 17.983], [-5.371, -0.456, 18.04], [0.772, -8.443, 17.994], [0.663, -6.334, 18.182], [-2.774, -4.332, 18.234], [-6.225, -2.32, 18.211], [-2.004, -0.349, 18.248], [-3.548, -8.327, 18.243], [-0.825, -4.906, 18.51], [-4.284, -2.9, 18.501], [-0.043, -0.911, 18.504], [-1.601, -8.892, 18.52], [-5.065, -6.904, 18.487], [-0.694, -7.051, 19.632], [-4.146, -5.07, 19.584], [0.139, -3.071, 19.584], [-3.376, -1.031, 19.638], [-4.929, -9.03, 19.598], [1.302, -7.63, 19.942], [-2.206, -5.608, 19.881], [-5.552, -3.62, 19.985], [-1.446, -1.612, 19.846], [-2.982, -9.612, 19.913]]}}], "notes_on_the_results": {"notes": ["the chemical potentials given are in the middle of the range that the two crystals allow; the search could add or remove atoms at those, as if from a reservoir, and the interface energy includes what that gained; had the two crystals been their only source, with pure elements left over, the same cells would give about 0.7 J/m², or less if those elements reacted in turn", "in all of its cells the two crystals have mixed, so the interface isn't abrupt: the barrier there is that of the mixed layer found, and not of the contact's own crystal and face, and the interface energy includes the heat of that reaction, as far as this thin cell and short search let it go"]}, "run_times": ["structure search with the learned potential PET-MAD, 7 runs (137 to 297 atoms): 630 to 1,933 s each on 16 vCPUs (AMD EPYC, Intel Xeon).", "r²SCAN relaxation in our DFT code, 3 runs (208 to 275 atoms): 252 to 327 s each on 16 vCPUs (AMD EPYC).", "r²SCAN single point in our DFT code (246 atoms): 783 s on 60 vCPUs (AMD EPYC).", "r²SCAN single point in our DFT code, 2 runs (275 to 295 atoms): 183 to 255 s each on 60 vCPUs (AMD EPYC).", "r²SCAN relaxation in our DFT code (295 atoms): 595 s on 60 vCPUs (AMD EPYC).", "r²SCAN single point in our DFT code (208 atoms): 324 s on 16 vCPUs (Intel Xeon)."]}